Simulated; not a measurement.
{"series": "XPS shifts: added H atoms in amorphous Ga–Zn oxide (Ga:Zn = 2:1)", "what_changes": "the site", "about": "These values are gathered from the members' own records, and the series may have further members that aren't given here. A pair of members is compared in the methods that have both. The methods disagree on it if two put it in opposite orders, each by more than any stated margin, and it's otherwise too close to tell if one is within that margin. Signs are counted likewise. A percentage is null where the mean size is within the margin. Agreement between methods doesn't show that they're right.", "quantities": [{"quantity": "the change from the perfect film in the mean initial-state shift of the O within 4 Å of the defect at charge −1, in eV", "methods_and_checks": ["Plane-wave PAW DFT in VASP 6.6.1, with the potentials In_d, Ga_d_GW, Zn, O and H, at 450 eV, in a periodic amorphous cell of about 72 metal atoms, made self-consistent at the one k-point (¼, ¼, ¼). Each run begins with a rough one in PBEsol, which in a charged cell gives a BRMIX warning, as it starts from neutral atoms. Every run is a single point at a structure that r²SCAN relaxed in our DFT code, in a cell that a learned potential had quenched. A defect's structure is a minimum from a search about one site. It needn't be the lowest there, nor its charge the stable one. The cell has one defect for about 100 O, and a uniform background cancels any charge. Its O are matched to the perfect film's by the least movement, which also names any vacant site, and a distance from the defect is from the nearest of that site and its H. r²SCAN and LAK are meta-GGAs, and HSE06 is a screened hybrid. A shift is a core electron's binding energy, as XPS sees it, less its element's mean in the perfect cell. An initial-state shift has no hole, and is that of the depth of r²SCAN's 1s level, for the metals too. A shift with the hole comes from the cost in total energy of taking an electron from one atom's O 1s, In 3d, Ga 2p or Zn 2p shell and out of the cell, while the valence electrons relax, without spin, and the atoms and the other core electrons are held. That cost less the 1s level's depth is set against its mean over eight O, or two atoms of that metal, drawn at random from the perfect cell, and the difference is added to the initial-state shift. A defect's cell is aligned with the perfect one on the levels of the half of the atoms that lie furthest from the defect. The atoms described are any hydroxyl's O, the nearest metal to any H on metal and, where electrons are trapped, the nearby metal or pair of metals whose spheres gain most s electrons in r²SCAN. Beside an H, those must also match the metals that hold the electrons in our DFT code. If that leaves no O or no metal, the most changed one is added, which is that within 4 Å whose 1s level the defect moves most, up or down. In, Ga and Zn count as bonded to O within 2.65, 2.35 and 2.5 Å, and to H within 2.45, 2.2 and 2.25, and H to O within 1.3. An initial-state shift can have the wrong sign beside a defect: in our first 450 or so defects, r²SCAN's hole added 0.4 to 1.0 eV at a hydroxyl, and took 0.3 to 1.0 eV from a metal with trapped electrons, 0.2 ± 0.1 from a hydride's metal and 0.1 ± 0.2 from an O beside a vacancy. Beside a charged defect that was alone, with no free carriers, the shifts would be roughly 0.2 eV higher for each positive charge and lower for each negative one, which can be 100% of them, and that isn't added. The few drawn atoms leave the zero of the shifts with a hole unsure by about 0.04 eV, or 8% of a shift of 0.5 eV. In five defects' cells, a cutoff of 600 eV or four k-points moved r²SCAN's shifts by at most 0.01 eV, or 2% of their mean size. Between gases, such shifts were within about 5% of those of PySCF with all electrons, though each metal had only two or three gases. No larger cell was tried, and no second code has repeated a film. Against hydroxyls' measured O 1s shifts in eight crystalline hydroxides and oxyhydroxides, r²SCAN's were 14% (0.16 eV) off on average, mostly too small, which passes our bar of 25%. LAK's and HSE06's were 12% off. In amorphous InGaZnO₄, ZnGa₂O₄ and ZnAl₂O₄, seven separations of O 1s from a metal's line, less the same in that metal's own oxide, were 92% (0.23 eV) off in r²SCAN, which misses that bar, though the sources themselves scatter by 0.1 to 0.3 eV. The shifts of metal–metal bonds in GaSe and InSe had the right sign and were 33% too small, but are too few for a test. No shift at a vacancy or a hydride was checked."], "members": [{"member": "cell 1, site 101", "note": "Its form leaves a lasting rearrangement of the film. Its form is of a sort that usually isn't the lowest at this charge.", "r²SCAN": -0.14}, {"member": "cell 1, site 114", "note": "Its form is of a sort that usually isn't the lowest at this charge."}, {"member": "cell 1, site 127", "note": "Its form leaves a lasting rearrangement of the film. Its form is of a sort that usually isn't the lowest at this charge.", "r²SCAN": -0.01}, {"member": "cell 1, site 96", "note": "Its form leaves a lasting rearrangement of the film. Its form is of a sort that usually isn't the lowest at this charge.", "r²SCAN": -0.01}, {"member": "cell 2, site 126", "note": "Its form leaves a lasting rearrangement of the film. Its form is of a sort that usually isn't the lowest at this charge.", "r²SCAN": 0.15}, {"member": "cell 2, site 149", "note": "Its form leaves a lasting rearrangement of the film. Its form is of a sort that usually isn't the lowest at this charge.", "r²SCAN": -0.2}, {"member": "cell 2, site 156", "note": "Its form is of a sort that usually isn't the lowest at this charge.", "r²SCAN": -0.02}, {"member": "cell 2, site 87", "note": "Its form leaves a lasting rearrangement of the film. Its form is of a sort that usually isn't the lowest at this charge.", "r²SCAN": -0.03}, {"member": "cell 3, site 101", "note": "Its form is of a sort that usually isn't the lowest at this charge.", "r²SCAN": -0.15}, {"member": "cell 3, site 103", "note": "Its form is of a sort that usually isn't the lowest at this charge.", "r²SCAN": 0.03}, {"member": "cell 3, site 167", "note": "Its form is of a sort that usually isn't the lowest at this charge.", "r²SCAN": -0.1}, {"member": "cell 3, site 93", "note": "Its form is of a sort that usually isn't the lowest at this charge.", "r²SCAN": -0.24}, {"member": "cell 4, site 103", "note": "Its form leaves a lasting rearrangement of the film. Its form is of a sort that usually isn't the lowest at this charge.", "r²SCAN": -0.11}, {"member": "cell 4, site 104", "note": "Its form is of a sort that usually isn't the lowest at this charge.", "r²SCAN": -0.03}, {"member": "cell 4, site 160", "note": "Its form is of a sort that usually isn't the lowest at this charge.", "r²SCAN": -0.12}, {"member": "cell 4, site 161", "note": "Its form leaves a lasting rearrangement of the film. Its form is of a sort that usually isn't the lowest at this charge.", "r²SCAN": -0.06}, {"member": "cell 5, site 118", "note": "Its form is of a sort that usually isn't the lowest at this charge.", "r²SCAN": -0.05}, {"member": "cell 5, site 133", "note": "Its form leaves a lasting rearrangement of the film. Its form is of a sort that usually isn't the lowest at this charge.", "r²SCAN": -0.12}, {"member": "cell 5, site 152", "note": "Its form leaves a lasting rearrangement of the film. Its form is of a sort that usually isn't the lowest at this charge.", "r²SCAN": 0.04}, {"member": "cell 5, site 164", "note": "Its form is of a sort that usually isn't the lowest at this charge.", "r²SCAN": -0.33}, {"member": "cell 6, site 108", "note": "Its form is of a sort that usually isn't the lowest at this charge.", "r²SCAN": -0.21}, {"member": "cell 6, site 112", "note": "Its form leaves a lasting rearrangement of the film. Its form is of a sort that usually isn't the lowest at this charge.", "r²SCAN": -0.1}, {"member": "cell 6, site 79", "note": "Its form leaves a lasting rearrangement of the film. Its form is of a sort that usually isn't the lowest at this charge.", "r²SCAN": -0.15}, {"member": "cell 6, site 94", "note": "Its form is of a sort that usually isn't the lowest at this charge.", "r²SCAN": -0.27}, {"member": "cell 7, site 112", "note": "Its form is of a sort that usually isn't the lowest at this charge.", "r²SCAN": -0.23}, {"member": "cell 7, site 136", "note": "Its form is of a sort that usually isn't the lowest at this charge.", "r²SCAN": -0.23}, {"member": "cell 7, site 140", "note": "Its form is of a sort that usually isn't the lowest at this charge.", "r²SCAN": -0.12}, {"member": "cell 7, site 88", "note": "Its form is of a sort that usually isn't the lowest at this charge.", "r²SCAN": -0.24}, {"member": "cell 8, site 138", "note": "Its form is of a sort that usually isn't the lowest at this charge.", "r²SCAN": -0.08}, {"member": "cell 8, site 148", "note": "Its form is of a sort that usually isn't the lowest at this charge.", "r²SCAN": -0.25}, {"member": "cell 8, site 160", "note": "Its form leaves a lasting rearrangement of the film. Its form is of a sort that usually isn't the lowest at this charge.", "r²SCAN": -0.06}, {"member": "cell 8, site 77", "note": "Its form leaves a lasting rearrangement of the film. Its form is of a sort that usually isn't the lowest at this charge.", "r²SCAN": -0.05}]}, {"quantity": "the change from the perfect film in the number of the cell's O with an initial-state shift of over +0.8 eV at charge −1", "methods_and_checks": ["Plane-wave PAW DFT in VASP 6.6.1, with the potentials In_d, Ga_d_GW, Zn, O and H, at 450 eV, in a periodic amorphous cell of about 72 metal atoms, made self-consistent at the one k-point (¼, ¼, ¼). Each run begins with a rough one in PBEsol, which in a charged cell gives a BRMIX warning, as it starts from neutral atoms. Every run is a single point at a structure that r²SCAN relaxed in our DFT code, in a cell that a learned potential had quenched. A defect's structure is a minimum from a search about one site. It needn't be the lowest there, nor its charge the stable one. The cell has one defect for about 100 O, and a uniform background cancels any charge. Its O are matched to the perfect film's by the least movement, which also names any vacant site, and a distance from the defect is from the nearest of that site and its H. r²SCAN and LAK are meta-GGAs, and HSE06 is a screened hybrid. A shift is a core electron's binding energy, as XPS sees it, less its element's mean in the perfect cell. An initial-state shift has no hole, and is that of the depth of r²SCAN's 1s level, for the metals too. A shift with the hole comes from the cost in total energy of taking an electron from one atom's O 1s, In 3d, Ga 2p or Zn 2p shell and out of the cell, while the valence electrons relax, without spin, and the atoms and the other core electrons are held. That cost less the 1s level's depth is set against its mean over eight O, or two atoms of that metal, drawn at random from the perfect cell, and the difference is added to the initial-state shift. A defect's cell is aligned with the perfect one on the levels of the half of the atoms that lie furthest from the defect. The atoms described are any hydroxyl's O, the nearest metal to any H on metal and, where electrons are trapped, the nearby metal or pair of metals whose spheres gain most s electrons in r²SCAN. Beside an H, those must also match the metals that hold the electrons in our DFT code. If that leaves no O or no metal, the most changed one is added, which is that within 4 Å whose 1s level the defect moves most, up or down. In, Ga and Zn count as bonded to O within 2.65, 2.35 and 2.5 Å, and to H within 2.45, 2.2 and 2.25, and H to O within 1.3. An initial-state shift can have the wrong sign beside a defect: in our first 450 or so defects, r²SCAN's hole added 0.4 to 1.0 eV at a hydroxyl, and took 0.3 to 1.0 eV from a metal with trapped electrons, 0.2 ± 0.1 from a hydride's metal and 0.1 ± 0.2 from an O beside a vacancy. Beside a charged defect that was alone, with no free carriers, the shifts would be roughly 0.2 eV higher for each positive charge and lower for each negative one, which can be 100% of them, and that isn't added. The few drawn atoms leave the zero of the shifts with a hole unsure by about 0.04 eV, or 8% of a shift of 0.5 eV. In five defects' cells, a cutoff of 600 eV or four k-points moved r²SCAN's shifts by at most 0.01 eV, or 2% of their mean size. Between gases, such shifts were within about 5% of those of PySCF with all electrons, though each metal had only two or three gases. No larger cell was tried, and no second code has repeated a film. Against hydroxyls' measured O 1s shifts in eight crystalline hydroxides and oxyhydroxides, r²SCAN's were 14% (0.16 eV) off on average, mostly too small, which passes our bar of 25%. LAK's and HSE06's were 12% off. In amorphous InGaZnO₄, ZnGa₂O₄ and ZnAl₂O₄, seven separations of O 1s from a metal's line, less the same in that metal's own oxide, were 92% (0.23 eV) off in r²SCAN, which misses that bar, though the sources themselves scatter by 0.1 to 0.3 eV. The shifts of metal–metal bonds in GaSe and InSe had the right sign and were 33% too small, but are too few for a test. No shift at a vacancy or a hydride was checked."], "members": [{"member": "cell 1, site 101", "note": "Its form leaves a lasting rearrangement of the film. Its form is of a sort that usually isn't the lowest at this charge.", "r²SCAN": -1.0}, {"member": "cell 1, site 114", "note": "Its form is of a sort that usually isn't the lowest at this charge.", "r²SCAN": -3.0}, {"member": "cell 1, site 127", "note": "Its form leaves a lasting rearrangement of the film. Its form is of a sort that usually isn't the lowest at this charge.", "r²SCAN": -2.0}, {"member": "cell 1, site 96", "note": "Its form leaves a lasting rearrangement of the film. Its form is of a sort that usually isn't the lowest at this charge.", "r²SCAN": -3.0}, {"member": "cell 2, site 126", "note": "Its form leaves a lasting rearrangement of the film. Its form is of a sort that usually isn't the lowest at this charge.", "r²SCAN": 0.0}, {"member": "cell 2, site 149", "note": "Its form leaves a lasting rearrangement of the film. Its form is of a sort that usually isn't the lowest at this charge.", "r²SCAN": -1.0}, {"member": "cell 2, site 156", "note": "Its form is of a sort that usually isn't the lowest at this charge.", "r²SCAN": -2.0}, {"member": "cell 2, site 87", "note": "Its form leaves a lasting rearrangement of the film. Its form is of a sort that usually isn't the lowest at this charge.", "r²SCAN": 0.0}, {"member": "cell 3, site 101", "note": "Its form is of a sort that usually isn't the lowest at this charge.", "r²SCAN": 0.0}, {"member": "cell 3, site 103", "note": "Its form is of a sort that usually isn't the lowest at this charge.", "r²SCAN": 1.0}, {"member": "cell 3, site 167", "note": "Its form is of a sort that usually isn't the lowest at this charge.", "r²SCAN": -1.0}, {"member": "cell 3, site 93", "note": "Its form is of a sort that usually isn't the lowest at this charge.", "r²SCAN": -1.0}, {"member": "cell 4, site 103", "note": "Its form leaves a lasting rearrangement of the film. Its form is of a sort that usually isn't the lowest at this charge.", "r²SCAN": 0.0}, {"member": "cell 4, site 104", "note": "Its form is of a sort that usually isn't the lowest at this charge.", "r²SCAN": 0.0}, {"member": "cell 4, site 160", "note": "Its form is of a sort that usually isn't the lowest at this charge.", "r²SCAN": 0.0}, {"member": "cell 4, site 161", "note": "Its form leaves a lasting rearrangement of the film. Its form is of a sort that usually isn't the lowest at this charge.", "r²SCAN": 0.0}, {"member": "cell 5, site 118", "note": "Its form is of a sort that usually isn't the lowest at this charge.", "r²SCAN": 0.0}, {"member": "cell 5, site 133", "note": "Its form leaves a lasting rearrangement of the film. Its form is of a sort that usually isn't the lowest at this charge.", "r²SCAN": 1.0}, {"member": "cell 5, site 152", "note": "Its form leaves a lasting rearrangement of the film. Its form is of a sort that usually isn't the lowest at this charge.", "r²SCAN": 1.0}, {"member": "cell 5, site 164", "note": "Its form is of a sort that usually isn't the lowest at this charge.", "r²SCAN": 0.0}, {"member": "cell 6, site 108", "note": "Its form is of a sort that usually isn't the lowest at this charge.", "r²SCAN": -2.0}, {"member": "cell 6, site 112", "note": "Its form leaves a lasting rearrangement of the film. Its form is of a sort that usually isn't the lowest at this charge.", "r²SCAN": -1.0}, {"member": "cell 6, site 79", "note": "Its form leaves a lasting rearrangement of the film. Its form is of a sort that usually isn't the lowest at this charge.", "r²SCAN": -2.0}, {"member": "cell 6, site 94", "note": "Its form is of a sort that usually isn't the lowest at this charge.", "r²SCAN": -2.0}, {"member": "cell 7, site 112", "note": "Its form is of a sort that usually isn't the lowest at this charge.", "r²SCAN": -1.0}, {"member": "cell 7, site 136", "note": "Its form is of a sort that usually isn't the lowest at this charge.", "r²SCAN": 0.0}, {"member": "cell 7, site 140", "note": "Its form is of a sort that usually isn't the lowest at this charge.", "r²SCAN": -2.0}, {"member": "cell 7, site 88", "note": "Its form is of a sort that usually isn't the lowest at this charge.", "r²SCAN": -2.0}, {"member": "cell 8, site 138", "note": "Its form is of a sort that usually isn't the lowest at this charge.", "r²SCAN": -1.0}, {"member": "cell 8, site 148", "note": "Its form is of a sort that usually isn't the lowest at this charge.", "r²SCAN": -1.0}, {"member": "cell 8, site 160", "note": "Its form leaves a lasting rearrangement of the film. Its form is of a sort that usually isn't the lowest at this charge.", "r²SCAN": 0.0}, {"member": "cell 8, site 77", "note": "Its form leaves a lasting rearrangement of the film. Its form is of a sort that usually isn't the lowest at this charge.", "r²SCAN": 0.0}]}, {"quantity": "the change from the perfect film in the mean initial-state shift of the O other than a hydroxyl's within 4 Å of the defect at charge −1 (with two electrons trapped on metals), in eV", "methods_and_checks": ["Plane-wave PAW DFT in VASP 6.6.1, with the potentials In_d, Ga_d_GW, Zn, O and H, at 450 eV, in a periodic amorphous cell of about 72 metal atoms, made self-consistent at the one k-point (¼, ¼, ¼). Each run begins with a rough one in PBEsol, which in a charged cell gives a BRMIX warning, as it starts from neutral atoms. Every run is a single point at a structure that r²SCAN relaxed in our DFT code, in a cell that a learned potential had quenched. A defect's structure is a minimum from a search about one site. It needn't be the lowest there, nor its charge the stable one. The cell has one defect for about 100 O, and a uniform background cancels any charge. Its O are matched to the perfect film's by the least movement, which also names any vacant site, and a distance from the defect is from the nearest of that site and its H. r²SCAN and LAK are meta-GGAs, and HSE06 is a screened hybrid. A shift is a core electron's binding energy, as XPS sees it, less its element's mean in the perfect cell. An initial-state shift has no hole, and is that of the depth of r²SCAN's 1s level, for the metals too. A shift with the hole comes from the cost in total energy of taking an electron from one atom's O 1s, In 3d, Ga 2p or Zn 2p shell and out of the cell, while the valence electrons relax, without spin, and the atoms and the other core electrons are held. That cost less the 1s level's depth is set against its mean over eight O, or two atoms of that metal, drawn at random from the perfect cell, and the difference is added to the initial-state shift. A defect's cell is aligned with the perfect one on the levels of the half of the atoms that lie furthest from the defect. The atoms described are any hydroxyl's O, the nearest metal to any H on metal and, where electrons are trapped, the nearby metal or pair of metals whose spheres gain most s electrons in r²SCAN. Beside an H, those must also match the metals that hold the electrons in our DFT code. If that leaves no O or no metal, the most changed one is added, which is that within 4 Å whose 1s level the defect moves most, up or down. In, Ga and Zn count as bonded to O within 2.65, 2.35 and 2.5 Å, and to H within 2.45, 2.2 and 2.25, and H to O within 1.3. An initial-state shift can have the wrong sign beside a defect: in our first 450 or so defects, r²SCAN's hole added 0.4 to 1.0 eV at a hydroxyl, and took 0.3 to 1.0 eV from a metal with trapped electrons, 0.2 ± 0.1 from a hydride's metal and 0.1 ± 0.2 from an O beside a vacancy. Beside a charged defect that was alone, with no free carriers, the shifts would be roughly 0.2 eV higher for each positive charge and lower for each negative one, which can be 100% of them, and that isn't added. The few drawn atoms leave the zero of the shifts with a hole unsure by about 0.04 eV, or 8% of a shift of 0.5 eV. In five defects' cells, a cutoff of 600 eV or four k-points moved r²SCAN's shifts by at most 0.01 eV, or 2% of their mean size. Between gases, such shifts were within about 5% of those of PySCF with all electrons, though each metal had only two or three gases. No larger cell was tried, and no second code has repeated a film. Against hydroxyls' measured O 1s shifts in eight crystalline hydroxides and oxyhydroxides, r²SCAN's were 14% (0.16 eV) off on average, mostly too small, which passes our bar of 25%. LAK's and HSE06's were 12% off. In amorphous InGaZnO₄, ZnGa₂O₄ and ZnAl₂O₄, seven separations of O 1s from a metal's line, less the same in that metal's own oxide, were 92% (0.23 eV) off in r²SCAN, which misses that bar, though the sources themselves scatter by 0.1 to 0.3 eV. The shifts of metal–metal bonds in GaSe and InSe had the right sign and were 33% too small, but are too few for a test. No shift at a vacancy or a hydride was checked."], "members": [{"member": "cell 1, site 101", "note": "Its form leaves a lasting rearrangement of the film. Its form lies over another that a wider search found at its site. Its form is of a sort that in HSE06 is almost never as stable as charge +1, except in Ga-rich films with no In.", "r²SCAN": -0.11}, {"member": "cell 1, site 114", "note": "Its form leaves a lasting rearrangement of the film. Its form is of a sort that in HSE06 is almost never as stable as charge +1, except in Ga-rich films with no In.", "r²SCAN": -0.18}, {"member": "cell 1, site 127", "note": "Its form leaves a lasting rearrangement of the film. Its form is of a sort that in HSE06 is almost never as stable as charge +1, except in Ga-rich films with no In.", "r²SCAN": 0.04}, {"member": "cell 1, site 96", "note": "Its form is of a sort that in HSE06 is almost never as stable as charge +1, except in Ga-rich films with no In.", "r²SCAN": -0.18}, {"member": "cell 2, site 126", "note": "Its form leaves a lasting rearrangement of the film. Its form is of a sort that in HSE06 is almost never as stable as charge +1, except in Ga-rich films with no In.", "r²SCAN": 0.0}, {"member": "cell 2, site 149", "note": "Its form leaves a lasting rearrangement of the film. Its form is of a sort that in HSE06 is almost never as stable as charge +1, except in Ga-rich films with no In.", "r²SCAN": -0.13}, {"member": "cell 2, site 156", "note": "Its form is of a sort that in HSE06 is almost never as stable as charge +1, except in Ga-rich films with no In.", "r²SCAN": -0.18}, {"member": "cell 2, site 87", "note": "Its form leaves a lasting rearrangement of the film. Its form lies over another that a wider search found at its site. Its form is of a sort that in HSE06 is almost never as stable as charge +1, except in Ga-rich films with no In.", "r²SCAN": -0.04}, {"member": "cell 3, site 101", "note": "Its form leaves a lasting rearrangement of the film. Its form is of a sort that in HSE06 is almost never as stable as charge +1, except in Ga-rich films with no In.", "r²SCAN": -0.23}, {"member": "cell 3, site 103", "note": "Its form is of a sort that in HSE06 is almost never as stable as charge +1, except in Ga-rich films with no In.", "r²SCAN": -0.04}, {"member": "cell 3, site 167", "note": "Its form is of a sort that in HSE06 is almost never as stable as charge +1, except in Ga-rich films with no In.", "r²SCAN": 0.0}, {"member": "cell 3, site 93", "note": "Its form is of a sort that in HSE06 is almost never as stable as charge +1, except in Ga-rich films with no In.", "r²SCAN": -0.03}, {"member": "cell 4, site 103", "note": "Its form leaves a lasting rearrangement of the film. Its form is of a sort that in HSE06 is almost never as stable as charge +1, except in Ga-rich films with no In.", "r²SCAN": 0.08}, {"member": "cell 4, site 104", "note": "Its form is of a sort that in HSE06 is almost never as stable as charge +1, except in Ga-rich films with no In.", "r²SCAN": -0.15}, {"member": "cell 4, site 160", "note": "Its form is of a sort that in HSE06 is almost never as stable as charge +1, except in Ga-rich films with no In.", "r²SCAN": -0.13}, {"member": "cell 4, site 161", "note": "Its form is shallow in r²SCAN, and may ionise in a larger cell. Its form is of a sort that in HSE06 is almost never as stable as charge +1, except in Ga-rich films with no In.", "r²SCAN": -0.1}, {"member": "cell 5, site 118", "note": "Its form leaves a lasting rearrangement of the film. Its form lies over another that a wider search found at its site. Its form is of a sort that in HSE06 is almost never as stable as charge +1, except in Ga-rich films with no In.", "r²SCAN": 0.18}, {"member": "cell 5, site 118, from a search of the whole cell", "note": "Its form leaves a lasting rearrangement of the film. Its form is of a sort that in HSE06 is almost never as stable as charge +1, except in Ga-rich films with no In.", "r²SCAN": 0.02}, {"member": "cell 5, site 133", "note": "Its form leaves a lasting rearrangement of the film. Its form is of a sort that in HSE06 is almost never as stable as charge +1, except in Ga-rich films with no In.", "r²SCAN": 0.09}, {"member": "cell 5, site 152", "note": "Its form leaves a lasting rearrangement of the film. Its form is of a sort that in HSE06 is almost never as stable as charge +1, except in Ga-rich films with no In. Its form relaxes to another structure in HSE06."}, {"member": "cell 5, site 164", "note": "Its form leaves a lasting rearrangement of the film. Its form is of a sort that in HSE06 is almost never as stable as charge +1, except in Ga-rich films with no In.", "r²SCAN": -0.02}, {"member": "cell 6, site 108", "note": "Its form is shallow in r²SCAN, and may ionise in a larger cell. Its form is of a sort that in HSE06 is almost never as stable as charge +1, except in Ga-rich films with no In.", "r²SCAN": -0.2}, {"member": "cell 6, site 112", "note": "Its form leaves a lasting rearrangement of the film. Its form is of a sort that in HSE06 is almost never as stable as charge +1, except in Ga-rich films with no In.", "r²SCAN": 0.09}, {"member": "cell 6, site 79", "note": "Its form leaves a lasting rearrangement of the film. Its form is of a sort that in HSE06 is almost never as stable as charge +1, except in Ga-rich films with no In.", "r²SCAN": -0.23}, {"member": "cell 6, site 94", "note": "Its form leaves a lasting rearrangement of the film. Its form is of a sort that in HSE06 is almost never as stable as charge +1, except in Ga-rich films with no In.", "r²SCAN": -0.18}, {"member": "cell 7, site 112", "note": "Its form lies over another that a wider search found at its site. Its form is of a sort that in HSE06 is almost never as stable as charge +1, except in Ga-rich films with no In.", "r²SCAN": -0.09}, {"member": "cell 7, site 136", "note": "Its form leaves a lasting rearrangement of the film. Its form lies over another that a wider search found at its site. Its form is of a sort that in HSE06 is almost never as stable as charge +1, except in Ga-rich films with no In.", "r²SCAN": 0.05}, {"member": "cell 7, site 136, from a search of the whole cell", "note": "Its form leaves a lasting rearrangement of the film. Its form is of a sort that in HSE06 is almost never as stable as charge +1, except in Ga-rich films with no In.", "r²SCAN": 0.18}, {"member": "cell 7, site 140", "note": "Its form is of a sort that in HSE06 is almost never as stable as charge +1, except in Ga-rich films with no In.", "r²SCAN": -0.12}, {"member": "cell 7, site 88", "note": "Its form leaves a lasting rearrangement of the film. Its form is of a sort that in HSE06 is almost never as stable as charge +1, except in Ga-rich films with no In.", "r²SCAN": -0.15}, {"member": "cell 8, site 138", "note": "Its form leaves a lasting rearrangement of the film. Its form is of a sort that in HSE06 is almost never as stable as charge +1, except in Ga-rich films with no In."}, {"member": "cell 8, site 148", "note": "Its form leaves a lasting rearrangement of the film. Its form lies over another that a wider search found at its site. Its form is of a sort that in HSE06 is almost never as stable as charge +1, except in Ga-rich films with no In.", "r²SCAN": -0.1}, {"member": "cell 8, site 160", "note": "Its form is of a sort that in HSE06 is almost never as stable as charge +1, except in Ga-rich films with no In.", "r²SCAN": -0.12}, {"member": "cell 8, site 77", "note": "Its form is of a sort that in HSE06 is almost never as stable as charge +1, except in Ga-rich films with no In.", "r²SCAN": -0.02}]}, {"quantity": "the change from the perfect film in the number of the cell's O other than a hydroxyl's with an initial-state shift of over +0.8 eV at charge −1 (with two electrons trapped on metals)", "methods_and_checks": ["Plane-wave PAW DFT in VASP 6.6.1, with the potentials In_d, Ga_d_GW, Zn, O and H, at 450 eV, in a periodic amorphous cell of about 72 metal atoms, made self-consistent at the one k-point (¼, ¼, ¼). Each run begins with a rough one in PBEsol, which in a charged cell gives a BRMIX warning, as it starts from neutral atoms. Every run is a single point at a structure that r²SCAN relaxed in our DFT code, in a cell that a learned potential had quenched. A defect's structure is a minimum from a search about one site. It needn't be the lowest there, nor its charge the stable one. The cell has one defect for about 100 O, and a uniform background cancels any charge. Its O are matched to the perfect film's by the least movement, which also names any vacant site, and a distance from the defect is from the nearest of that site and its H. r²SCAN and LAK are meta-GGAs, and HSE06 is a screened hybrid. A shift is a core electron's binding energy, as XPS sees it, less its element's mean in the perfect cell. An initial-state shift has no hole, and is that of the depth of r²SCAN's 1s level, for the metals too. A shift with the hole comes from the cost in total energy of taking an electron from one atom's O 1s, In 3d, Ga 2p or Zn 2p shell and out of the cell, while the valence electrons relax, without spin, and the atoms and the other core electrons are held. That cost less the 1s level's depth is set against its mean over eight O, or two atoms of that metal, drawn at random from the perfect cell, and the difference is added to the initial-state shift. A defect's cell is aligned with the perfect one on the levels of the half of the atoms that lie furthest from the defect. The atoms described are any hydroxyl's O, the nearest metal to any H on metal and, where electrons are trapped, the nearby metal or pair of metals whose spheres gain most s electrons in r²SCAN. Beside an H, those must also match the metals that hold the electrons in our DFT code. If that leaves no O or no metal, the most changed one is added, which is that within 4 Å whose 1s level the defect moves most, up or down. In, Ga and Zn count as bonded to O within 2.65, 2.35 and 2.5 Å, and to H within 2.45, 2.2 and 2.25, and H to O within 1.3. An initial-state shift can have the wrong sign beside a defect: in our first 450 or so defects, r²SCAN's hole added 0.4 to 1.0 eV at a hydroxyl, and took 0.3 to 1.0 eV from a metal with trapped electrons, 0.2 ± 0.1 from a hydride's metal and 0.1 ± 0.2 from an O beside a vacancy. Beside a charged defect that was alone, with no free carriers, the shifts would be roughly 0.2 eV higher for each positive charge and lower for each negative one, which can be 100% of them, and that isn't added. The few drawn atoms leave the zero of the shifts with a hole unsure by about 0.04 eV, or 8% of a shift of 0.5 eV. In five defects' cells, a cutoff of 600 eV or four k-points moved r²SCAN's shifts by at most 0.01 eV, or 2% of their mean size. Between gases, such shifts were within about 5% of those of PySCF with all electrons, though each metal had only two or three gases. No larger cell was tried, and no second code has repeated a film. Against hydroxyls' measured O 1s shifts in eight crystalline hydroxides and oxyhydroxides, r²SCAN's were 14% (0.16 eV) off on average, mostly too small, which passes our bar of 25%. LAK's and HSE06's were 12% off. In amorphous InGaZnO₄, ZnGa₂O₄ and ZnAl₂O₄, seven separations of O 1s from a metal's line, less the same in that metal's own oxide, were 92% (0.23 eV) off in r²SCAN, which misses that bar, though the sources themselves scatter by 0.1 to 0.3 eV. The shifts of metal–metal bonds in GaSe and InSe had the right sign and were 33% too small, but are too few for a test. No shift at a vacancy or a hydride was checked."], "members": [{"member": "cell 1, site 101", "note": "Its form leaves a lasting rearrangement of the film. Its form lies over another that a wider search found at its site. Its form is of a sort that in HSE06 is almost never as stable as charge +1, except in Ga-rich films with no In.", "r²SCAN": -1.0}, {"member": "cell 1, site 114", "note": "Its form leaves a lasting rearrangement of the film. Its form is of a sort that in HSE06 is almost never as stable as charge +1, except in Ga-rich films with no In.", "r²SCAN": -2.0}, {"member": "cell 1, site 127", "note": "Its form leaves a lasting rearrangement of the film. Its form is of a sort that in HSE06 is almost never as stable as charge +1, except in Ga-rich films with no In.", "r²SCAN": -2.0}, {"member": "cell 1, site 96", "note": "Its form is of a sort that in HSE06 is almost never as stable as charge +1, except in Ga-rich films with no In.", "r²SCAN": -2.0}, {"member": "cell 2, site 126", "note": "Its form leaves a lasting rearrangement of the film. Its form is of a sort that in HSE06 is almost never as stable as charge +1, except in Ga-rich films with no In.", "r²SCAN": 0.0}, {"member": "cell 2, site 149", "note": "Its form leaves a lasting rearrangement of the film. Its form is of a sort that in HSE06 is almost never as stable as charge +1, except in Ga-rich films with no In.", "r²SCAN": 0.0}, {"member": "cell 2, site 156", "note": "Its form is of a sort that in HSE06 is almost never as stable as charge +1, except in Ga-rich films with no In.", "r²SCAN": -2.0}, {"member": "cell 2, site 87", "note": "Its form leaves a lasting rearrangement of the film. Its form lies over another that a wider search found at its site. Its form is of a sort that in HSE06 is almost never as stable as charge +1, except in Ga-rich films with no In.", "r²SCAN": -2.0}, {"member": "cell 3, site 101", "note": "Its form leaves a lasting rearrangement of the film. Its form is of a sort that in HSE06 is almost never as stable as charge +1, except in Ga-rich films with no In.", "r²SCAN": -3.0}, {"member": "cell 3, site 103", "note": "Its form is of a sort that in HSE06 is almost never as stable as charge +1, except in Ga-rich films with no In.", "r²SCAN": -1.0}, {"member": "cell 3, site 167", "note": "Its form is of a sort that in HSE06 is almost never as stable as charge +1, except in Ga-rich films with no In.", "r²SCAN": -3.0}, {"member": "cell 3, site 93", "note": "Its form is of a sort that in HSE06 is almost never as stable as charge +1, except in Ga-rich films with no In.", "r²SCAN": -1.0}, {"member": "cell 4, site 103", "note": "Its form leaves a lasting rearrangement of the film. Its form is of a sort that in HSE06 is almost never as stable as charge +1, except in Ga-rich films with no In.", "r²SCAN": 1.0}, {"member": "cell 4, site 104", "note": "Its form is of a sort that in HSE06 is almost never as stable as charge +1, except in Ga-rich films with no In.", "r²SCAN": 0.0}, {"member": "cell 4, site 160", "note": "Its form is of a sort that in HSE06 is almost never as stable as charge +1, except in Ga-rich films with no In.", "r²SCAN": -1.0}, {"member": "cell 4, site 161", "note": "Its form is shallow in r²SCAN, and may ionise in a larger cell. Its form is of a sort that in HSE06 is almost never as stable as charge +1, except in Ga-rich films with no In.", "r²SCAN": -1.0}, {"member": "cell 5, site 118", "note": "Its form leaves a lasting rearrangement of the film. Its form lies over another that a wider search found at its site. Its form is of a sort that in HSE06 is almost never as stable as charge +1, except in Ga-rich films with no In.", "r²SCAN": 0.0}, {"member": "cell 5, site 118, from a search of the whole cell", "note": "Its form leaves a lasting rearrangement of the film. Its form is of a sort that in HSE06 is almost never as stable as charge +1, except in Ga-rich films with no In.", "r²SCAN": 1.0}, {"member": "cell 5, site 133", "note": "Its form leaves a lasting rearrangement of the film. Its form is of a sort that in HSE06 is almost never as stable as charge +1, except in Ga-rich films with no In.", "r²SCAN": 0.0}, {"member": "cell 5, site 152", "note": "Its form leaves a lasting rearrangement of the film. Its form is of a sort that in HSE06 is almost never as stable as charge +1, except in Ga-rich films with no In. Its form relaxes to another structure in HSE06.", "r²SCAN": 0.0}, {"member": "cell 5, site 164", "note": "Its form leaves a lasting rearrangement of the film. Its form is of a sort that in HSE06 is almost never as stable as charge +1, except in Ga-rich films with no In.", "r²SCAN": 0.0}, {"member": "cell 6, site 108", "note": "Its form is shallow in r²SCAN, and may ionise in a larger cell. Its form is of a sort that in HSE06 is almost never as stable as charge +1, except in Ga-rich films with no In.", "r²SCAN": -2.0}, {"member": "cell 6, site 112", "note": "Its form leaves a lasting rearrangement of the film. Its form is of a sort that in HSE06 is almost never as stable as charge +1, except in Ga-rich films with no In.", "r²SCAN": 0.0}, {"member": "cell 6, site 79", "note": "Its form leaves a lasting rearrangement of the film. Its form is of a sort that in HSE06 is almost never as stable as charge +1, except in Ga-rich films with no In.", "r²SCAN": 0.0}, {"member": "cell 6, site 94", "note": "Its form leaves a lasting rearrangement of the film. Its form is of a sort that in HSE06 is almost never as stable as charge +1, except in Ga-rich films with no In.", "r²SCAN": -1.0}, {"member": "cell 7, site 112", "note": "Its form lies over another that a wider search found at its site. Its form is of a sort that in HSE06 is almost never as stable as charge +1, except in Ga-rich films with no In.", "r²SCAN": 1.0}, {"member": "cell 7, site 136", "note": "Its form leaves a lasting rearrangement of the film. Its form lies over another that a wider search found at its site. Its form is of a sort that in HSE06 is almost never as stable as charge +1, except in Ga-rich films with no In.", "r²SCAN": 0.0}, {"member": "cell 7, site 136, from a search of the whole cell", "note": "Its form leaves a lasting rearrangement of the film. Its form is of a sort that in HSE06 is almost never as stable as charge +1, except in Ga-rich films with no In.", "r²SCAN": -1.0}, {"member": "cell 7, site 140", "note": "Its form is of a sort that in HSE06 is almost never as stable as charge +1, except in Ga-rich films with no In.", "r²SCAN": -2.0}, {"member": "cell 7, site 88", "note": "Its form leaves a lasting rearrangement of the film. Its form is of a sort that in HSE06 is almost never as stable as charge +1, except in Ga-rich films with no In.", "r²SCAN": -2.0}, {"member": "cell 8, site 138", "note": "Its form leaves a lasting rearrangement of the film. Its form is of a sort that in HSE06 is almost never as stable as charge +1, except in Ga-rich films with no In.", "r²SCAN": -2.0}, {"member": "cell 8, site 148", "note": "Its form leaves a lasting rearrangement of the film. Its form lies over another that a wider search found at its site. Its form is of a sort that in HSE06 is almost never as stable as charge +1, except in Ga-rich films with no In.", "r²SCAN": -1.0}, {"member": "cell 8, site 160", "note": "Its form is of a sort that in HSE06 is almost never as stable as charge +1, except in Ga-rich films with no In.", "r²SCAN": 0.0}, {"member": "cell 8, site 77", "note": "Its form is of a sort that in HSE06 is almost never as stable as charge +1, except in Ga-rich films with no In.", "r²SCAN": 0.0}]}, {"quantity": "the change from the perfect film in the mean initial-state shift of the O other than a hydroxyl's within 4 Å of the defect at charge +1, in eV", "methods_and_checks": ["Plane-wave PAW DFT in VASP 6.6.1, with the potentials In_d, Ga_d_GW, Zn, O and H, at 450 eV, in a periodic amorphous cell of about 72 metal atoms, made self-consistent at the one k-point (¼, ¼, ¼). Each run begins with a rough one in PBEsol, which in a charged cell gives a BRMIX warning, as it starts from neutral atoms. Every run is a single point at a structure that r²SCAN relaxed in our DFT code, in a cell that a learned potential had quenched. A defect's structure is a minimum from a search about one site. It needn't be the lowest there, nor its charge the stable one. The cell has one defect for about 100 O, and a uniform background cancels any charge. Its O are matched to the perfect film's by the least movement, which also names any vacant site, and a distance from the defect is from the nearest of that site and its H. r²SCAN and LAK are meta-GGAs, and HSE06 is a screened hybrid. A shift is a core electron's binding energy, as XPS sees it, less its element's mean in the perfect cell. An initial-state shift has no hole, and is that of the depth of r²SCAN's 1s level, for the metals too. A shift with the hole comes from the cost in total energy of taking an electron from one atom's O 1s, In 3d, Ga 2p or Zn 2p shell and out of the cell, while the valence electrons relax, without spin, and the atoms and the other core electrons are held. That cost less the 1s level's depth is set against its mean over eight O, or two atoms of that metal, drawn at random from the perfect cell, and the difference is added to the initial-state shift. A defect's cell is aligned with the perfect one on the levels of the half of the atoms that lie furthest from the defect. The atoms described are any hydroxyl's O, the nearest metal to any H on metal and, where electrons are trapped, the nearby metal or pair of metals whose spheres gain most s electrons in r²SCAN. Beside an H, those must also match the metals that hold the electrons in our DFT code. If that leaves no O or no metal, the most changed one is added, which is that within 4 Å whose 1s level the defect moves most, up or down. In, Ga and Zn count as bonded to O within 2.65, 2.35 and 2.5 Å, and to H within 2.45, 2.2 and 2.25, and H to O within 1.3. An initial-state shift can have the wrong sign beside a defect: in our first 450 or so defects, r²SCAN's hole added 0.4 to 1.0 eV at a hydroxyl, and took 0.3 to 1.0 eV from a metal with trapped electrons, 0.2 ± 0.1 from a hydride's metal and 0.1 ± 0.2 from an O beside a vacancy. Beside a charged defect that was alone, with no free carriers, the shifts would be roughly 0.2 eV higher for each positive charge and lower for each negative one, which can be 100% of them, and that isn't added. The few drawn atoms leave the zero of the shifts with a hole unsure by about 0.04 eV, or 8% of a shift of 0.5 eV. In five defects' cells, a cutoff of 600 eV or four k-points moved r²SCAN's shifts by at most 0.01 eV, or 2% of their mean size. Between gases, such shifts were within about 5% of those of PySCF with all electrons, though each metal had only two or three gases. No larger cell was tried, and no second code has repeated a film. Against hydroxyls' measured O 1s shifts in eight crystalline hydroxides and oxyhydroxides, r²SCAN's were 14% (0.16 eV) off on average, mostly too small, which passes our bar of 25%. LAK's and HSE06's were 12% off. In amorphous InGaZnO₄, ZnGa₂O₄ and ZnAl₂O₄, seven separations of O 1s from a metal's line, less the same in that metal's own oxide, were 92% (0.23 eV) off in r²SCAN, which misses that bar, though the sources themselves scatter by 0.1 to 0.3 eV. The shifts of metal–metal bonds in GaSe and InSe had the right sign and were 33% too small, but are too few for a test. No shift at a vacancy or a hydride was checked."], "members": [{"member": "cell 1, site 101", "r²SCAN": 0.17}, {"member": "cell 1, site 114", "r²SCAN": 0.06}, {"member": "cell 1, site 127", "r²SCAN": 0.22}, {"member": "cell 1, site 96", "note": "Its form leaves a lasting rearrangement of the film.", "r²SCAN": 0.1}, {"member": "cell 2, site 126", "r²SCAN": 0.2}, {"member": "cell 2, site 149", "r²SCAN": 0.08}, {"member": "cell 2, site 156", "r²SCAN": 0.15}, {"member": "cell 2, site 87", "note": "Its form leaves a lasting rearrangement of the film.", "r²SCAN": 0.15}, {"member": "cell 3, site 101", "note": "Its form leaves a lasting rearrangement of the film.", "r²SCAN": -0.12}, {"member": "cell 3, site 103", "r²SCAN": 0.04}, {"member": "cell 3, site 167", "note": "Its form leaves a lasting rearrangement of the film.", "r²SCAN": -0.05}, {"member": "cell 3, site 93", "r²SCAN": 0.13}, {"member": "cell 4, site 103", "r²SCAN": 0.1}, {"member": "cell 4, site 104", "r²SCAN": 0.18}, {"member": "cell 4, site 160", "r²SCAN": -0.05}, {"member": "cell 4, site 161", "note": "Its form leaves a lasting rearrangement of the film.", "r²SCAN": 0.07}, {"member": "cell 5, site 118", "note": "Its form leaves a lasting rearrangement of the film.", "r²SCAN": 0.0}, {"member": "cell 5, site 133", "note": "Its form lies over another that a wider search found at its site."}, {"member": "cell 5, site 152", "r²SCAN": 0.04}, {"member": "cell 5, site 164", "note": "Its form leaves a lasting rearrangement of the film.", "r²SCAN": 0.13}, {"member": "cell 6, site 108", "r²SCAN": 0.17}, {"member": "cell 6, site 112", "note": "Its form leaves a lasting rearrangement of the film.", "r²SCAN": -0.01}, {"member": "cell 6, site 79", "r²SCAN": 0.24}, {"member": "cell 6, site 94", "r²SCAN": 0.2}, {"member": "cell 7, site 112", "r²SCAN": 0.06}, {"member": "cell 7, site 136", "r²SCAN": 0.17}, {"member": "cell 7, site 140", "note": "Its form leaves a lasting rearrangement of the film.", "r²SCAN": 0.22}, {"member": "cell 7, site 88", "note": "Its form leaves a lasting rearrangement of the film.", "r²SCAN": 0.11}, {"member": "cell 8, site 138", "note": "Its form leaves a lasting rearrangement of the film.", "r²SCAN": 0.07}, {"member": "cell 8, site 148", "note": "Its form leaves a lasting rearrangement of the film.", "r²SCAN": 0.15}, {"member": "cell 8, site 160", "r²SCAN": 0.2}, {"member": "cell 8, site 77", "note": "Its form leaves a lasting rearrangement of the film.", "r²SCAN": -0.03}]}, {"quantity": "the change from the perfect film in the number of the cell's O other than a hydroxyl's with an initial-state shift of over +0.8 eV at charge +1", "methods_and_checks": ["Plane-wave PAW DFT in VASP 6.6.1, with the potentials In_d, Ga_d_GW, Zn, O and H, at 450 eV, in a periodic amorphous cell of about 72 metal atoms, made self-consistent at the one k-point (¼, ¼, ¼). Each run begins with a rough one in PBEsol, which in a charged cell gives a BRMIX warning, as it starts from neutral atoms. Every run is a single point at a structure that r²SCAN relaxed in our DFT code, in a cell that a learned potential had quenched. A defect's structure is a minimum from a search about one site. It needn't be the lowest there, nor its charge the stable one. The cell has one defect for about 100 O, and a uniform background cancels any charge. Its O are matched to the perfect film's by the least movement, which also names any vacant site, and a distance from the defect is from the nearest of that site and its H. r²SCAN and LAK are meta-GGAs, and HSE06 is a screened hybrid. A shift is a core electron's binding energy, as XPS sees it, less its element's mean in the perfect cell. An initial-state shift has no hole, and is that of the depth of r²SCAN's 1s level, for the metals too. A shift with the hole comes from the cost in total energy of taking an electron from one atom's O 1s, In 3d, Ga 2p or Zn 2p shell and out of the cell, while the valence electrons relax, without spin, and the atoms and the other core electrons are held. That cost less the 1s level's depth is set against its mean over eight O, or two atoms of that metal, drawn at random from the perfect cell, and the difference is added to the initial-state shift. A defect's cell is aligned with the perfect one on the levels of the half of the atoms that lie furthest from the defect. The atoms described are any hydroxyl's O, the nearest metal to any H on metal and, where electrons are trapped, the nearby metal or pair of metals whose spheres gain most s electrons in r²SCAN. Beside an H, those must also match the metals that hold the electrons in our DFT code. If that leaves no O or no metal, the most changed one is added, which is that within 4 Å whose 1s level the defect moves most, up or down. In, Ga and Zn count as bonded to O within 2.65, 2.35 and 2.5 Å, and to H within 2.45, 2.2 and 2.25, and H to O within 1.3. An initial-state shift can have the wrong sign beside a defect: in our first 450 or so defects, r²SCAN's hole added 0.4 to 1.0 eV at a hydroxyl, and took 0.3 to 1.0 eV from a metal with trapped electrons, 0.2 ± 0.1 from a hydride's metal and 0.1 ± 0.2 from an O beside a vacancy. Beside a charged defect that was alone, with no free carriers, the shifts would be roughly 0.2 eV higher for each positive charge and lower for each negative one, which can be 100% of them, and that isn't added. The few drawn atoms leave the zero of the shifts with a hole unsure by about 0.04 eV, or 8% of a shift of 0.5 eV. In five defects' cells, a cutoff of 600 eV or four k-points moved r²SCAN's shifts by at most 0.01 eV, or 2% of their mean size. Between gases, such shifts were within about 5% of those of PySCF with all electrons, though each metal had only two or three gases. No larger cell was tried, and no second code has repeated a film. Against hydroxyls' measured O 1s shifts in eight crystalline hydroxides and oxyhydroxides, r²SCAN's were 14% (0.16 eV) off on average, mostly too small, which passes our bar of 25%. LAK's and HSE06's were 12% off. In amorphous InGaZnO₄, ZnGa₂O₄ and ZnAl₂O₄, seven separations of O 1s from a metal's line, less the same in that metal's own oxide, were 92% (0.23 eV) off in r²SCAN, which misses that bar, though the sources themselves scatter by 0.1 to 0.3 eV. The shifts of metal–metal bonds in GaSe and InSe had the right sign and were 33% too small, but are too few for a test. No shift at a vacancy or a hydride was checked."], "members": [{"member": "cell 1, site 101", "r²SCAN": 0.0}, {"member": "cell 1, site 114", "r²SCAN": 1.0}, {"member": "cell 1, site 127", "r²SCAN": 0.0}, {"member": "cell 1, site 96", "note": "Its form leaves a lasting rearrangement of the film.", "r²SCAN": 0.0}, {"member": "cell 2, site 126", "r²SCAN": 0.0}, {"member": "cell 2, site 149", "r²SCAN": -1.0}, {"member": "cell 2, site 156", "r²SCAN": 3.0}, {"member": "cell 2, site 87", "note": "Its form leaves a lasting rearrangement of the film.", "r²SCAN": 0.0}, {"member": "cell 3, site 101", "note": "Its form leaves a lasting rearrangement of the film.", "r²SCAN": -1.0}, {"member": "cell 3, site 103", "r²SCAN": 0.0}, {"member": "cell 3, site 167", "note": "Its form leaves a lasting rearrangement of the film.", "r²SCAN": -1.0}, {"member": "cell 3, site 93", "r²SCAN": -1.0}, {"member": "cell 4, site 103", "r²SCAN": 0.0}, {"member": "cell 4, site 104", "r²SCAN": 0.0}, {"member": "cell 4, site 160", "r²SCAN": 2.0}, {"member": "cell 4, site 161", "note": "Its form leaves a lasting rearrangement of the film.", "r²SCAN": 3.0}, {"member": "cell 5, site 118", "note": "Its form leaves a lasting rearrangement of the film.", "r²SCAN": 2.0}, {"member": "cell 5, site 133", "note": "Its form lies over another that a wider search found at its site.", "r²SCAN": 0.0}, {"member": "cell 5, site 152", "r²SCAN": 0.0}, {"member": "cell 5, site 164", "note": "Its form leaves a lasting rearrangement of the film.", "r²SCAN": 0.0}, {"member": "cell 6, site 108", "r²SCAN": 2.0}, {"member": "cell 6, site 112", "note": "Its form leaves a lasting rearrangement of the film.", "r²SCAN": -2.0}, {"member": "cell 6, site 79", "r²SCAN": 2.0}, {"member": "cell 6, site 94", "r²SCAN": 0.0}, {"member": "cell 7, site 112", "r²SCAN": 1.0}, {"member": "cell 7, site 136", "r²SCAN": 0.0}, {"member": "cell 7, site 140", "note": "Its form leaves a lasting rearrangement of the film.", "r²SCAN": -1.0}, {"member": "cell 7, site 88", "note": "Its form leaves a lasting rearrangement of the film.", "r²SCAN": 1.0}, {"member": "cell 8, site 138", "note": "Its form leaves a lasting rearrangement of the film.", "r²SCAN": 3.0}, {"member": "cell 8, site 148", "note": "Its form leaves a lasting rearrangement of the film.", "r²SCAN": 0.0}, {"member": "cell 8, site 160", "r²SCAN": 1.0}, {"member": "cell 8, site 77", "note": "Its form leaves a lasting rearrangement of the film.", "r²SCAN": 0.0}]}, {"quantity": "the Ga 2p shift of the nearest metal to an H on metal at charge −1, with the hole, in eV", "methods_and_checks": ["Plane-wave PAW DFT in VASP 6.6.1, with the potentials In_d, Ga_d_GW, Zn, O and H, at 450 eV, in a periodic amorphous cell of about 72 metal atoms, made self-consistent at the one k-point (¼, ¼, ¼). Each run begins with a rough one in PBEsol, which in a charged cell gives a BRMIX warning, as it starts from neutral atoms. Every run is a single point at a structure that r²SCAN relaxed in our DFT code, in a cell that a learned potential had quenched. A defect's structure is a minimum from a search about one site. It needn't be the lowest there, nor its charge the stable one. The cell has one defect for about 100 O, and a uniform background cancels any charge. Its O are matched to the perfect film's by the least movement, which also names any vacant site, and a distance from the defect is from the nearest of that site and its H. r²SCAN and LAK are meta-GGAs, and HSE06 is a screened hybrid. A shift is a core electron's binding energy, as XPS sees it, less its element's mean in the perfect cell. An initial-state shift has no hole, and is that of the depth of r²SCAN's 1s level, for the metals too. A shift with the hole comes from the cost in total energy of taking an electron from one atom's O 1s, In 3d, Ga 2p or Zn 2p shell and out of the cell, while the valence electrons relax, without spin, and the atoms and the other core electrons are held. That cost less the 1s level's depth is set against its mean over eight O, or two atoms of that metal, drawn at random from the perfect cell, and the difference is added to the initial-state shift. A defect's cell is aligned with the perfect one on the levels of the half of the atoms that lie furthest from the defect. The atoms described are any hydroxyl's O, the nearest metal to any H on metal and, where electrons are trapped, the nearby metal or pair of metals whose spheres gain most s electrons in r²SCAN. Beside an H, those must also match the metals that hold the electrons in our DFT code. If that leaves no O or no metal, the most changed one is added, which is that within 4 Å whose 1s level the defect moves most, up or down. In, Ga and Zn count as bonded to O within 2.65, 2.35 and 2.5 Å, and to H within 2.45, 2.2 and 2.25, and H to O within 1.3. An initial-state shift can have the wrong sign beside a defect: in our first 450 or so defects, r²SCAN's hole added 0.4 to 1.0 eV at a hydroxyl, and took 0.3 to 1.0 eV from a metal with trapped electrons, 0.2 ± 0.1 from a hydride's metal and 0.1 ± 0.2 from an O beside a vacancy. Beside a charged defect that was alone, with no free carriers, the shifts would be roughly 0.2 eV higher for each positive charge and lower for each negative one, which can be 100% of them, and that isn't added. The few drawn atoms leave the zero of the shifts with a hole unsure by about 0.04 eV, or 8% of a shift of 0.5 eV. In five defects' cells, a cutoff of 600 eV or four k-points moved r²SCAN's shifts by at most 0.01 eV, or 2% of their mean size. Between gases, such shifts were within about 5% of those of PySCF with all electrons, though each metal had only two or three gases. No larger cell was tried, and no second code has repeated a film. Against hydroxyls' measured O 1s shifts in eight crystalline hydroxides and oxyhydroxides, r²SCAN's were 14% (0.16 eV) off on average, mostly too small, which passes our bar of 25%. LAK's and HSE06's were 12% off. In amorphous InGaZnO₄, ZnGa₂O₄ and ZnAl₂O₄, seven separations of O 1s from a metal's line, less the same in that metal's own oxide, were 92% (0.23 eV) off in r²SCAN, which misses that bar, though the sources themselves scatter by 0.1 to 0.3 eV. The shifts of metal–metal bonds in GaSe and InSe had the right sign and were 33% too small, but are too few for a test. No shift at a vacancy or a hydride was checked."], "members": [{"member": "cell 1, site 101, Ga 10 (3 O and 1 H)", "note": "Its form leaves a lasting rearrangement of the film. Its form is of a sort that usually isn't the lowest at this charge.", "r²SCAN": -0.44, "LAK": -0.44, "HSE06": -0.47}, {"member": "cell 1, site 114, Ga 20 (3 O and 1 H)", "note": "Its form is of a sort that usually isn't the lowest at this charge.", "r²SCAN": 0.1, "LAK": 0.13, "HSE06": 0.08}, {"member": "cell 1, site 127, Ga 32 (3 O and 1 H)", "note": "Its form leaves a lasting rearrangement of the film. Its form is of a sort that usually isn't the lowest at this charge.", "HSE06": 0.18}, {"member": "cell 1, site 96, Ga 25 (4 O and 1 H)", "note": "Its form leaves a lasting rearrangement of the film. Its form is of a sort that usually isn't the lowest at this charge.", "r²SCAN": 0.0, "LAK": 0.04, "HSE06": -0.01}, {"note": "Its form leaves a lasting rearrangement of the film. Its form is of a sort that usually isn't the lowest at this charge.", "r²SCAN": -0.24, "LAK": -0.21, "HSE06": -0.26}, {"member": "cell 2, site 156, Ga 12 (3 O and 1 H)", "note": "Its form is of a sort that usually isn't the lowest at this charge.", "r²SCAN": 0.2, "LAK": 0.22, "HSE06": 0.19}, {"member": "cell 3, site 101, Ga 20 (3 O and 1 H)", "note": "Its form is of a sort that usually isn't the lowest at this charge.", "r²SCAN": 0.25, "LAK": 0.27, "HSE06": 0.23}, {"member": "cell 3, site 103, Ga 30 (3 O and 1 H)", "note": "Its form is of a sort that usually isn't the lowest at this charge.", "r²SCAN": -0.5}, {"member": "cell 3, site 93, Ga 21 (5 O and 1 H)", "note": "Its form is of a sort that usually isn't the lowest at this charge.", "r²SCAN": -1.0, "LAK": -0.98}, {"member": "cell 4, site 103, Ga 40 (3 O and 1 H)", "note": "Its form leaves a lasting rearrangement of the film. Its form is of a sort that usually isn't the lowest at this charge.", "r²SCAN": -0.34, "HSE06": -0.38}, {"member": "cell 4, site 104, Ga 18 (3 O and 1 H)", "note": "Its form is of a sort that usually isn't the lowest at this charge.", "r²SCAN": -0.47, "LAK": -0.49}, {"member": "cell 5, site 118, Ga 33 (3 O and 1 H)", "note": "Its form is of a sort that usually isn't the lowest at this charge.", "r²SCAN": -0.07, "LAK": -0.06, "HSE06": -0.1}, {"member": "cell 5, site 133, Ga 5 (3 O and 1 H)", "note": "Its form leaves a lasting rearrangement of the film. Its form is of a sort that usually isn't the lowest at this charge.", "r²SCAN": -0.44, "HSE06": -0.48}, {"note": "Its form leaves a lasting rearrangement of the film. Its form is of a sort that usually isn't the lowest at this charge.", "r²SCAN": -0.01, "LAK": 0.02, "HSE06": -0.04}, {"member": "cell 5, site 164, Ga 21 (4 O and 1 H)", "note": "Its form is of a sort that usually isn't the lowest at this charge.", "r²SCAN": -0.53}, {"note": "Its form is of a sort that usually isn't the lowest at this charge.", "r²SCAN": -0.44, "HSE06": -0.45}, {"member": "cell 6, site 112, Ga 1 (3 O and 1 H)", "note": "Its form leaves a lasting rearrangement of the film. Its form is of a sort that usually isn't the lowest at this charge.", "r²SCAN": 0.05, "LAK": 0.04, "HSE06": 0.05}, {"member": "cell 6, site 79, Ga 40 (3 O and 1 H)", "note": "Its form leaves a lasting rearrangement of the film. Its form is of a sort that usually isn't the lowest at this charge.", "r²SCAN": -0.22, "LAK": -0.25, "HSE06": -0.26}, {"member": "cell 6, site 94, Ga 32 (4 O and 1 H)", "note": "Its form is of a sort that usually isn't the lowest at this charge.", "r²SCAN": -0.76, "LAK": -0.76, "HSE06": -0.82}, {"member": "cell 7, site 112, Ga 8 (3 O and 1 H)", "note": "Its form is of a sort that usually isn't the lowest at this charge.", "r²SCAN": 0.25, "LAK": 0.27, "HSE06": 0.22}, {"member": "cell 7, site 136, Ga 24 (4 O and 1 H)", "note": "Its form is of a sort that usually isn't the lowest at this charge.", "r²SCAN": -0.39, "LAK": -0.34}, {"member": "cell 7, site 140, Ga 44 (4 O and 1 H)", "note": "Its form is of a sort that usually isn't the lowest at this charge.", "LAK": -0.78, "HSE06": -0.85}, {"member": "cell 7, site 88, Ga 29 (4 O and 1 H)", "note": "Its form is of a sort that usually isn't the lowest at this charge.", "r²SCAN": -0.24, "LAK": -0.19, "HSE06": -0.28}, {"member": "cell 8, site 160, Ga 34 (4 O and 1 H)", "note": "Its form leaves a lasting rearrangement of the film. Its form is of a sort that usually isn't the lowest at this charge.", "r²SCAN": -0.57, "LAK": -0.53}]}, {"quantity": "the Ga 2p shift of a metal with a share of the trapped electrons at charge −1 (with two electrons trapped on metals), with the hole, in eV", "methods_and_checks": ["Plane-wave PAW DFT in VASP 6.6.1, with the potentials In_d, Ga_d_GW, Zn, O and H, at 450 eV, in a periodic amorphous cell of about 72 metal atoms, made self-consistent at the one k-point (¼, ¼, ¼). Each run begins with a rough one in PBEsol, which in a charged cell gives a BRMIX warning, as it starts from neutral atoms. Every run is a single point at a structure that r²SCAN relaxed in our DFT code, in a cell that a learned potential had quenched. A defect's structure is a minimum from a search about one site. It needn't be the lowest there, nor its charge the stable one. The cell has one defect for about 100 O, and a uniform background cancels any charge. Its O are matched to the perfect film's by the least movement, which also names any vacant site, and a distance from the defect is from the nearest of that site and its H. r²SCAN and LAK are meta-GGAs, and HSE06 is a screened hybrid. A shift is a core electron's binding energy, as XPS sees it, less its element's mean in the perfect cell. An initial-state shift has no hole, and is that of the depth of r²SCAN's 1s level, for the metals too. A shift with the hole comes from the cost in total energy of taking an electron from one atom's O 1s, In 3d, Ga 2p or Zn 2p shell and out of the cell, while the valence electrons relax, without spin, and the atoms and the other core electrons are held. That cost less the 1s level's depth is set against its mean over eight O, or two atoms of that metal, drawn at random from the perfect cell, and the difference is added to the initial-state shift. A defect's cell is aligned with the perfect one on the levels of the half of the atoms that lie furthest from the defect. The atoms described are any hydroxyl's O, the nearest metal to any H on metal and, where electrons are trapped, the nearby metal or pair of metals whose spheres gain most s electrons in r²SCAN. Beside an H, those must also match the metals that hold the electrons in our DFT code. If that leaves no O or no metal, the most changed one is added, which is that within 4 Å whose 1s level the defect moves most, up or down. In, Ga and Zn count as bonded to O within 2.65, 2.35 and 2.5 Å, and to H within 2.45, 2.2 and 2.25, and H to O within 1.3. An initial-state shift can have the wrong sign beside a defect: in our first 450 or so defects, r²SCAN's hole added 0.4 to 1.0 eV at a hydroxyl, and took 0.3 to 1.0 eV from a metal with trapped electrons, 0.2 ± 0.1 from a hydride's metal and 0.1 ± 0.2 from an O beside a vacancy. Beside a charged defect that was alone, with no free carriers, the shifts would be roughly 0.2 eV higher for each positive charge and lower for each negative one, which can be 100% of them, and that isn't added. The few drawn atoms leave the zero of the shifts with a hole unsure by about 0.04 eV, or 8% of a shift of 0.5 eV. In five defects' cells, a cutoff of 600 eV or four k-points moved r²SCAN's shifts by at most 0.01 eV, or 2% of their mean size. Between gases, such shifts were within about 5% of those of PySCF with all electrons, though each metal had only two or three gases. No larger cell was tried, and no second code has repeated a film. Against hydroxyls' measured O 1s shifts in eight crystalline hydroxides and oxyhydroxides, r²SCAN's were 14% (0.16 eV) off on average, mostly too small, which passes our bar of 25%. LAK's and HSE06's were 12% off. In amorphous InGaZnO₄, ZnGa₂O₄ and ZnAl₂O₄, seven separations of O 1s from a metal's line, less the same in that metal's own oxide, were 92% (0.23 eV) off in r²SCAN, which misses that bar, though the sources themselves scatter by 0.1 to 0.3 eV. The shifts of metal–metal bonds in GaSe and InSe had the right sign and were 33% too small, but are too few for a test. No shift at a vacancy or a hydride was checked."], "members": [{"member": "cell 1, site 101, Ga 18 (3 O)", "note": "Its form leaves a lasting rearrangement of the film. Its form lies over another that a wider search found at its site. Its form is of a sort that in HSE06 is almost never as stable as charge +1, except in Ga-rich films with no In.", "r²SCAN": -0.34, "HSE06": -0.33}, {"member": "cell 1, site 114, Ga 13 (3 O)", "note": "Its form leaves a lasting rearrangement of the film. Its form is of a sort that in HSE06 is almost never as stable as charge +1, except in Ga-rich films with no In.", "r²SCAN": -0.27, "LAK": -0.28, "HSE06": -0.28}, {"member": "cell 1, site 114, Ga 47 (3 O)", "note": "Its form leaves a lasting rearrangement of the film. Its form is of a sort that in HSE06 is almost never as stable as charge +1, except in Ga-rich films with no In.", "r²SCAN": -0.03, "LAK": -0.02, "HSE06": -0.04}, {"member": "cell 1, site 127, Ga 32 (3 O)", "note": "Its form leaves a lasting rearrangement of the film. Its form is of a sort that in HSE06 is almost never as stable as charge +1, except in Ga-rich films with no In.", "LAK": -0.8}, {"member": "cell 1, site 96, Ga 0 (3 O)", "note": "Its form is of a sort that in HSE06 is almost never as stable as charge +1, except in Ga-rich films with no In.", "r²SCAN": -0.81, "LAK": -0.83, "HSE06": -0.85}, {"member": "cell 1, site 96, Ga 44 (3 O)", "note": "Its form is of a sort that in HSE06 is almost never as stable as charge +1, except in Ga-rich films with no In.", "r²SCAN": -0.3, "LAK": -0.26}, {"note": "Its form leaves a lasting rearrangement of the film. Its form is of a sort that in HSE06 is almost never as stable as charge +1, except in Ga-rich films with no In.", "LAK": -0.41}, {"note": "Its form leaves a lasting rearrangement of the film. Its form is of a sort that in HSE06 is almost never as stable as charge +1, except in Ga-rich films with no In.", "LAK": -0.81, "HSE06": -0.86}, {"member": "cell 2, site 156, Ga 12 (3 O)", "note": "Its form is of a sort that in HSE06 is almost never as stable as charge +1, except in Ga-rich films with no In."}, {"member": "cell 2, site 156, Ga 44 (3 O)", "note": "Its form is of a sort that in HSE06 is almost never as stable as charge +1, except in Ga-rich films with no In.", "r²SCAN": -0.19, "LAK": -0.2, "HSE06": -0.2}, {"member": "cell 2, site 87, Ga 19 (3 O)", "note": "Its form leaves a lasting rearrangement of the film. Its form lies over another that a wider search found at its site. Its form is of a sort that in HSE06 is almost never as stable as charge +1, except in Ga-rich films with no In."}, {"member": "cell 3, site 101, Ga 25 (3 O)", "note": "Its form leaves a lasting rearrangement of the film. Its form is of a sort that in HSE06 is almost never as stable as charge +1, except in Ga-rich films with no In.", "r²SCAN": -0.64, "LAK": -0.65, "HSE06": -0.71}, {"member": "cell 3, site 103, Ga 42 (3 O)", "note": "Its form is of a sort that in HSE06 is almost never as stable as charge +1, except in Ga-rich films with no In.", "r²SCAN": -1.03}, {"member": "cell 3, site 167, Ga 22 (3 O)", "note": "Its form is of a sort that in HSE06 is almost never as stable as charge +1, except in Ga-rich films with no In.", "r²SCAN": -0.64, "HSE06": -0.71}, {"member": "cell 3, site 167, Ga 5 (3 O)", "note": "Its form is of a sort that in HSE06 is almost never as stable as charge +1, except in Ga-rich films with no In.", "r²SCAN": -0.83, "LAK": -0.89, "HSE06": -0.91}, {"member": "cell 3, site 93, Ga 20 (2 O)", "note": "Its form is of a sort that in HSE06 is almost never as stable as charge +1, except in Ga-rich films with no In.", "r²SCAN": -0.27, "LAK": -0.25}, {"member": "cell 4, site 103, Ga 41 (3 O)", "note": "Its form leaves a lasting rearrangement of the film. Its form is of a sort that in HSE06 is almost never as stable as charge +1, except in Ga-rich films with no In.", "r²SCAN": -0.66, "LAK": -0.66, "HSE06": -0.73}, {"member": "cell 4, site 104, Ga 18 (3 O)", "note": "Its form is of a sort that in HSE06 is almost never as stable as charge +1, except in Ga-rich films with no In.", "r²SCAN": -0.63, "LAK": -0.64, "HSE06": -0.69}, {"member": "cell 4, site 104, Ga 4 (3 O)", "note": "Its form is of a sort that in HSE06 is almost never as stable as charge +1, except in Ga-rich films with no In.", "r²SCAN": -0.48, "LAK": -0.47, "HSE06": -0.53}, {"member": "cell 4, site 160, Ga 15 (3 O)", "note": "Its form is of a sort that in HSE06 is almost never as stable as charge +1, except in Ga-rich films with no In.", "r²SCAN": -0.36, "LAK": -0.38, "HSE06": -0.4}, {"member": "cell 5, site 118, Ga 24 (3 O)", "note": "Its form leaves a lasting rearrangement of the film. Its form lies over another that a wider search found at its site. Its form is of a sort that in HSE06 is almost never as stable as charge +1, except in Ga-rich films with no In.", "LAK": -0.36, "HSE06": -0.41}, {"member": "cell 5, site 133, Ga 24 (2 O)", "note": "Its form leaves a lasting rearrangement of the film. Its form is of a sort that in HSE06 is almost never as stable as charge +1, except in Ga-rich films with no In.", "r²SCAN": -0.49}, {"note": "Its form leaves a lasting rearrangement of the film. Its form is of a sort that in HSE06 is almost never as stable as charge +1, except in Ga-rich films with no In. Its form relaxes to another structure in HSE06."}, {"member": "cell 5, site 164, Ga 34 (3 O)", "note": "Its form leaves a lasting rearrangement of the film. Its form is of a sort that in HSE06 is almost never as stable as charge +1, except in Ga-rich films with no In.", "r²SCAN": 0.01, "LAK": 0.05, "HSE06": 0.0}, {"member": "cell 6, site 112, Ga 1 (3 O)", "note": "Its form leaves a lasting rearrangement of the film. Its form is of a sort that in HSE06 is almost never as stable as charge +1, except in Ga-rich films with no In.", "r²SCAN": -0.25, "LAK": -0.24, "HSE06": -0.27}, {"member": "cell 6, site 79, Ga 44 (3 O)", "note": "Its form leaves a lasting rearrangement of the film. Its form is of a sort that in HSE06 is almost never as stable as charge +1, except in Ga-rich films with no In.", "r²SCAN": -0.83, "LAK": -0.87}, {"member": "cell 6, site 94, Ga 23 (3 O)", "note": "Its form leaves a lasting rearrangement of the film. Its form is of a sort that in HSE06 is almost never as stable as charge +1, except in Ga-rich films with no In.", "r²SCAN": -0.35, "LAK": -0.38, "HSE06": -0.39}, {"member": "cell 6, site 94, Ga 26 (3 O)", "note": "Its form leaves a lasting rearrangement of the film. Its form is of a sort that in HSE06 is almost never as stable as charge +1, except in Ga-rich films with no In.", "r²SCAN": -0.47, "HSE06": -0.53}, {"member": "cell 7, site 112, Ga 8 (3 O)", "note": "Its form lies over another that a wider search found at its site. Its form is of a sort that in HSE06 is almost never as stable as charge +1, except in Ga-rich films with no In.", "LAK": -0.53, "HSE06": -0.62}, {"member": "cell 7, site 136, Ga 12 (3 O)", "note": "Its form leaves a lasting rearrangement of the film. Its form lies over another that a wider search found at its site. Its form is of a sort that in HSE06 is almost never as stable as charge +1, except in Ga-rich films with no In.", "r²SCAN": -0.38, "LAK": -0.38}, {"member": "cell 7, site 136, Ga 7 (4 O)", "note": "Its form leaves a lasting rearrangement of the film. Its form lies over another that a wider search found at its site. Its form is of a sort that in HSE06 is almost never as stable as charge +1, except in Ga-rich films with no In."}, {"member": "cell 7, site 136, from a search of the whole cell, Ga 9 (3 O)", "note": "Its form leaves a lasting rearrangement of the film. Its form is of a sort that in HSE06 is almost never as stable as charge +1, except in Ga-rich films with no In.", "r²SCAN": -0.47, "LAK": -0.48}, {"member": "cell 7, site 140, Ga 14 (3 O)", "note": "Its form is of a sort that in HSE06 is almost never as stable as charge +1, except in Ga-rich films with no In.", "r²SCAN": -0.47}, {"member": "cell 7, site 88, Ga 16 (3 O)", "note": "Its form leaves a lasting rearrangement of the film. Its form is of a sort that in HSE06 is almost never as stable as charge +1, except in Ga-rich films with no In.", "r²SCAN": -0.27, "LAK": -0.27}, {"member": "cell 7, site 88, Ga 34 (4 O)", "note": "Its form leaves a lasting rearrangement of the film. Its form is of a sort that in HSE06 is almost never as stable as charge +1, except in Ga-rich films with no In.", "r²SCAN": -0.3, "LAK": -0.27, "HSE06": -0.35}, {"note": "Its form leaves a lasting rearrangement of the film. Its form is of a sort that in HSE06 is almost never as stable as charge +1, except in Ga-rich films with no In."}, {"member": "cell 8, site 148, Ga 20 (3 O)", "note": "Its form leaves a lasting rearrangement of the film. Its form lies over another that a wider search found at its site. Its form is of a sort that in HSE06 is almost never as stable as charge +1, except in Ga-rich films with no In.", "r²SCAN": -0.5, "HSE06": -0.53}, {"member": "cell 8, site 148, Ga 5 (3 O)", "note": "Its form leaves a lasting rearrangement of the film. Its form lies over another that a wider search found at its site. Its form is of a sort that in HSE06 is almost never as stable as charge +1, except in Ga-rich films with no In.", "r²SCAN": -0.34, "LAK": -0.35, "HSE06": -0.38}, {"member": "cell 8, site 160, Ga 14 (3 O)", "note": "Its form is of a sort that in HSE06 is almost never as stable as charge +1, except in Ga-rich films with no In.", "r²SCAN": -0.69, "LAK": -0.7}]}, {"quantity": "the O 1s shift of a hydroxyl's O at charge +1, with the hole, in eV", "methods_and_checks": ["Plane-wave PAW DFT in VASP 6.6.1, with the potentials In_d, Ga_d_GW, Zn, O and H, at 450 eV, in a periodic amorphous cell of about 72 metal atoms, made self-consistent at the one k-point (¼, ¼, ¼). Each run begins with a rough one in PBEsol, which in a charged cell gives a BRMIX warning, as it starts from neutral atoms. Every run is a single point at a structure that r²SCAN relaxed in our DFT code, in a cell that a learned potential had quenched. A defect's structure is a minimum from a search about one site. It needn't be the lowest there, nor its charge the stable one. The cell has one defect for about 100 O, and a uniform background cancels any charge. Its O are matched to the perfect film's by the least movement, which also names any vacant site, and a distance from the defect is from the nearest of that site and its H. r²SCAN and LAK are meta-GGAs, and HSE06 is a screened hybrid. A shift is a core electron's binding energy, as XPS sees it, less its element's mean in the perfect cell. An initial-state shift has no hole, and is that of the depth of r²SCAN's 1s level, for the metals too. A shift with the hole comes from the cost in total energy of taking an electron from one atom's O 1s, In 3d, Ga 2p or Zn 2p shell and out of the cell, while the valence electrons relax, without spin, and the atoms and the other core electrons are held. That cost less the 1s level's depth is set against its mean over eight O, or two atoms of that metal, drawn at random from the perfect cell, and the difference is added to the initial-state shift. A defect's cell is aligned with the perfect one on the levels of the half of the atoms that lie furthest from the defect. The atoms described are any hydroxyl's O, the nearest metal to any H on metal and, where electrons are trapped, the nearby metal or pair of metals whose spheres gain most s electrons in r²SCAN. Beside an H, those must also match the metals that hold the electrons in our DFT code. If that leaves no O or no metal, the most changed one is added, which is that within 4 Å whose 1s level the defect moves most, up or down. In, Ga and Zn count as bonded to O within 2.65, 2.35 and 2.5 Å, and to H within 2.45, 2.2 and 2.25, and H to O within 1.3. An initial-state shift can have the wrong sign beside a defect: in our first 450 or so defects, r²SCAN's hole added 0.4 to 1.0 eV at a hydroxyl, and took 0.3 to 1.0 eV from a metal with trapped electrons, 0.2 ± 0.1 from a hydride's metal and 0.1 ± 0.2 from an O beside a vacancy. Beside a charged defect that was alone, with no free carriers, the shifts would be roughly 0.2 eV higher for each positive charge and lower for each negative one, which can be 100% of them, and that isn't added. The few drawn atoms leave the zero of the shifts with a hole unsure by about 0.04 eV, or 8% of a shift of 0.5 eV. In five defects' cells, a cutoff of 600 eV or four k-points moved r²SCAN's shifts by at most 0.01 eV, or 2% of their mean size. Between gases, such shifts were within about 5% of those of PySCF with all electrons, though each metal had only two or three gases. No larger cell was tried, and no second code has repeated a film. Against hydroxyls' measured O 1s shifts in eight crystalline hydroxides and oxyhydroxides, r²SCAN's were 14% (0.16 eV) off on average, mostly too small, which passes our bar of 25%. LAK's and HSE06's were 12% off. In amorphous InGaZnO₄, ZnGa₂O₄ and ZnAl₂O₄, seven separations of O 1s from a metal's line, less the same in that metal's own oxide, were 92% (0.23 eV) off in r²SCAN, which misses that bar, though the sources themselves scatter by 0.1 to 0.3 eV. The shifts of metal–metal bonds in GaSe and InSe had the right sign and were 33% too small, but are too few for a test. No shift at a vacancy or a hydride was checked."], "members": [{"member": "cell 1, site 101, O 119 (GaZn)", "HSE06": 1.03}, {"LAK": 0.82}, {"member": "cell 1, site 127, O 125 (GaZn2)", "r²SCAN": 1.76, "LAK": 1.89, "HSE06": 1.8}, {"note": "Its form leaves a lasting rearrangement of the film.", "r²SCAN": 1.28, "LAK": 1.39, "HSE06": 1.32}, {"member": "cell 2, site 126, O 101 (Zn3)", "r²SCAN": 1.23, "LAK": 1.29, "HSE06": 1.23}, {"LAK": 1.04, "HSE06": 0.95}, {"r²SCAN": 1.62, "LAK": 1.74, "HSE06": 1.66}, {"member": "cell 2, site 87, O 87 (Ga2)", "note": "Its form leaves a lasting rearrangement of the film.", "r²SCAN": 1.14, "LAK": 1.27, "HSE06": 1.17}, {"member": "cell 3, site 101, O 79 (Ga2)", "note": "Its form leaves a lasting rearrangement of the film.", "r²SCAN": 1.43, "LAK": 1.55, "HSE06": 1.43}, {"member": "cell 3, site 103, O 88 (Ga2)", "r²SCAN": 1.22, "LAK": 1.32, "HSE06": 1.24}, {"member": "cell 3, site 167, O 155 (GaZn)", "note": "Its form leaves a lasting rearrangement of the film.", "r²SCAN": 0.41, "LAK": 0.49, "HSE06": 0.38}, {"member": "cell 3, site 93, O 105 (GaZn2)", "r²SCAN": 1.31, "LAK": 1.42, "HSE06": 1.31}, {"member": "cell 4, site 103, O 135 (Ga2)", "r²SCAN": 1.37, "LAK": 1.48, "HSE06": 1.4}, {"member": "cell 4, site 104, O 104 (Ga2)", "r²SCAN": 1.47, "LAK": 1.59, "HSE06": 1.49}, {"r²SCAN": 1.14, "LAK": 1.23, "HSE06": 1.18}, {"note": "Its form leaves a lasting rearrangement of the film.", "r²SCAN": 0.71, "LAK": 0.82, "HSE06": 0.69}, {"member": "cell 5, site 118, O 75 (GaZn)", "note": "Its form leaves a lasting rearrangement of the film.", "r²SCAN": 0.48, "LAK": 0.58, "HSE06": 0.48}, {"member": "cell 5, site 133, O 80 (GaZn2)", "note": "Its form lies over another that a wider search found at its site.", "r²SCAN": 1.84, "LAK": 1.95, "HSE06": 1.87}, {"member": "cell 5, site 164, O 125 (Ga2)", "note": "Its form leaves a lasting rearrangement of the film.", "r²SCAN": 1.61, "LAK": 1.76, "HSE06": 1.63}, {"r²SCAN": 1.56, "HSE06": 1.6}, {"member": "cell 6, site 112, O 166 (GaZn)", "note": "Its form leaves a lasting rearrangement of the film."}, {"member": "cell 6, site 79, O 121 (GaZn2)", "r²SCAN": 2.39, "LAK": 2.5, "HSE06": 2.45}, {"member": "cell 6, site 94, O 124 (Ga2)", "r²SCAN": 1.9, "LAK": 2.03, "HSE06": 1.95}, {"member": "cell 7, site 112, O 167 (GaZn2)", "r²SCAN": 1.8, "LAK": 1.91, "HSE06": 1.83}, {"member": "cell 7, site 136, O 124 (GaZn2)", "r²SCAN": 0.72, "LAK": 0.8, "HSE06": 0.71}, {"member": "cell 7, site 140, O 105 (Ga2)", "note": "Its form leaves a lasting rearrangement of the film.", "r²SCAN": 1.22, "LAK": 1.35, "HSE06": 1.24}, {"member": "cell 7, site 88, O 95 (GaZn)", "note": "Its form leaves a lasting rearrangement of the film.", "r²SCAN": 1.5, "LAK": 1.6, "HSE06": 1.52}, {"note": "Its form leaves a lasting rearrangement of the film.", "r²SCAN": 1.2, "LAK": 1.32, "HSE06": 1.22}, {"member": "cell 8, site 148, O 124 (GaZn)", "note": "Its form leaves a lasting rearrangement of the film.", "r²SCAN": 1.43, "LAK": 1.54, "HSE06": 1.44}, {"member": "cell 8, site 160, O 101 (Ga2)", "r²SCAN": 0.91, "LAK": 1.02}, {"member": "cell 8, site 77, O 93 (GaZn)", "note": "Its form leaves a lasting rearrangement of the film.", "r²SCAN": 0.95, "HSE06": 0.95}]}, {"quantity": "the O 1s shift of a hydroxyl's O at charge −1 (with two electrons trapped on metals), with the hole, in eV", "methods_and_checks": ["Plane-wave PAW DFT in VASP 6.6.1, with the potentials In_d, Ga_d_GW, Zn, O and H, at 450 eV, in a periodic amorphous cell of about 72 metal atoms, made self-consistent at the one k-point (¼, ¼, ¼). Each run begins with a rough one in PBEsol, which in a charged cell gives a BRMIX warning, as it starts from neutral atoms. Every run is a single point at a structure that r²SCAN relaxed in our DFT code, in a cell that a learned potential had quenched. A defect's structure is a minimum from a search about one site. It needn't be the lowest there, nor its charge the stable one. The cell has one defect for about 100 O, and a uniform background cancels any charge. Its O are matched to the perfect film's by the least movement, which also names any vacant site, and a distance from the defect is from the nearest of that site and its H. r²SCAN and LAK are meta-GGAs, and HSE06 is a screened hybrid. A shift is a core electron's binding energy, as XPS sees it, less its element's mean in the perfect cell. An initial-state shift has no hole, and is that of the depth of r²SCAN's 1s level, for the metals too. A shift with the hole comes from the cost in total energy of taking an electron from one atom's O 1s, In 3d, Ga 2p or Zn 2p shell and out of the cell, while the valence electrons relax, without spin, and the atoms and the other core electrons are held. That cost less the 1s level's depth is set against its mean over eight O, or two atoms of that metal, drawn at random from the perfect cell, and the difference is added to the initial-state shift. A defect's cell is aligned with the perfect one on the levels of the half of the atoms that lie furthest from the defect. The atoms described are any hydroxyl's O, the nearest metal to any H on metal and, where electrons are trapped, the nearby metal or pair of metals whose spheres gain most s electrons in r²SCAN. Beside an H, those must also match the metals that hold the electrons in our DFT code. If that leaves no O or no metal, the most changed one is added, which is that within 4 Å whose 1s level the defect moves most, up or down. In, Ga and Zn count as bonded to O within 2.65, 2.35 and 2.5 Å, and to H within 2.45, 2.2 and 2.25, and H to O within 1.3. An initial-state shift can have the wrong sign beside a defect: in our first 450 or so defects, r²SCAN's hole added 0.4 to 1.0 eV at a hydroxyl, and took 0.3 to 1.0 eV from a metal with trapped electrons, 0.2 ± 0.1 from a hydride's metal and 0.1 ± 0.2 from an O beside a vacancy. Beside a charged defect that was alone, with no free carriers, the shifts would be roughly 0.2 eV higher for each positive charge and lower for each negative one, which can be 100% of them, and that isn't added. The few drawn atoms leave the zero of the shifts with a hole unsure by about 0.04 eV, or 8% of a shift of 0.5 eV. In five defects' cells, a cutoff of 600 eV or four k-points moved r²SCAN's shifts by at most 0.01 eV, or 2% of their mean size. Between gases, such shifts were within about 5% of those of PySCF with all electrons, though each metal had only two or three gases. No larger cell was tried, and no second code has repeated a film. Against hydroxyls' measured O 1s shifts in eight crystalline hydroxides and oxyhydroxides, r²SCAN's were 14% (0.16 eV) off on average, mostly too small, which passes our bar of 25%. LAK's and HSE06's were 12% off. In amorphous InGaZnO₄, ZnGa₂O₄ and ZnAl₂O₄, seven separations of O 1s from a metal's line, less the same in that metal's own oxide, were 92% (0.23 eV) off in r²SCAN, which misses that bar, though the sources themselves scatter by 0.1 to 0.3 eV. The shifts of metal–metal bonds in GaSe and InSe had the right sign and were 33% too small, but are too few for a test. No shift at a vacancy or a hydride was checked."], "members": [{"member": "cell 1, site 101, O 132 (Ga2)", "note": "Its form leaves a lasting rearrangement of the film. Its form lies over another that a wider search found at its site. Its form is of a sort that in HSE06 is almost never as stable as charge +1, except in Ga-rich films with no In.", "r²SCAN": 0.59, "LAK": 0.73, "HSE06": 0.59}, {"member": "cell 1, site 114, O 89 (Ga2)", "note": "Its form leaves a lasting rearrangement of the film. Its form is of a sort that in HSE06 is almost never as stable as charge +1, except in Ga-rich films with no In.", "r²SCAN": 0.89, "LAK": 1.04}, {"member": "cell 1, site 127, O 125 (GaZn2)", "note": "Its form leaves a lasting rearrangement of the film. Its form is of a sort that in HSE06 is almost never as stable as charge +1, except in Ga-rich films with no In.", "r²SCAN": 1.53, "HSE06": 1.56}, {"member": "cell 1, site 96, O 129 (GaZn)", "note": "Its form is of a sort that in HSE06 is almost never as stable as charge +1, except in Ga-rich films with no In.", "r²SCAN": 1.2, "LAK": 1.34, "HSE06": 1.23}, {"member": "cell 2, site 126, O 101 (Zn3)", "note": "Its form leaves a lasting rearrangement of the film. Its form is of a sort that in HSE06 is almost never as stable as charge +1, except in Ga-rich films with no In.", "LAK": 0.76, "HSE06": 0.65}, {"note": "Its form leaves a lasting rearrangement of the film. Its form is of a sort that in HSE06 is almost never as stable as charge +1, except in Ga-rich films with no In.", "r²SCAN": 1.53, "LAK": 1.65, "HSE06": 1.56}, {"member": "cell 2, site 156, O 96 (Ga3)", "note": "Its form is of a sort that in HSE06 is almost never as stable as charge +1, except in Ga-rich films with no In.", "r²SCAN": 1.4, "LAK": 1.52, "HSE06": 1.43}, {"member": "cell 2, site 87, O 94 (Zn3)", "note": "Its form leaves a lasting rearrangement of the film. Its form lies over another that a wider search found at its site. Its form is of a sort that in HSE06 is almost never as stable as charge +1, except in Ga-rich films with no In."}, {"member": "cell 3, site 101, O 132 (Ga2)", "note": "Its form leaves a lasting rearrangement of the film. Its form is of a sort that in HSE06 is almost never as stable as charge +1, except in Ga-rich films with no In.", "r²SCAN": 1.61, "LAK": 1.72, "HSE06": 1.66}, {"member": "cell 3, site 103, O 163 (Ga2)", "note": "Its form is of a sort that in HSE06 is almost never as stable as charge +1, except in Ga-rich films with no In.", "r²SCAN": 1.62, "HSE06": 1.65}, {"member": "cell 3, site 167, O 155 (GaZn)", "note": "Its form is of a sort that in HSE06 is almost never as stable as charge +1, except in Ga-rich films with no In.", "LAK": 0.6, "HSE06": 0.49}, {"member": "cell 3, site 93, O 118 (GaZn2)", "note": "Its form is of a sort that in HSE06 is almost never as stable as charge +1, except in Ga-rich films with no In.", "r²SCAN": 0.86, "LAK": 0.97, "HSE06": 0.87}, {"member": "cell 4, site 103, O 135 (Ga2)", "note": "Its form leaves a lasting rearrangement of the film. Its form is of a sort that in HSE06 is almost never as stable as charge +1, except in Ga-rich films with no In.", "r²SCAN": 1.19, "LAK": 1.29, "HSE06": 1.21}, {"member": "cell 4, site 104, O 98 (GaZn)", "note": "Its form is of a sort that in HSE06 is almost never as stable as charge +1, except in Ga-rich films with no In.", "r²SCAN": 0.33, "HSE06": 0.3}, {"member": "cell 4, site 160, O 127 (Ga2Zn)", "note": "Its form is of a sort that in HSE06 is almost never as stable as charge +1, except in Ga-rich films with no In.", "r²SCAN": 1.29, "LAK": 1.39, "HSE06": 1.29}, {"note": "Its form is shallow in r²SCAN, and may ionise in a larger cell. Its form is of a sort that in HSE06 is almost never as stable as charge +1, except in Ga-rich films with no In.", "r²SCAN": -0.1, "LAK": -0.02, "HSE06": -0.2}, {"member": "cell 5, site 118, O 119 (GaZn2)", "note": "Its form leaves a lasting rearrangement of the film. Its form lies over another that a wider search found at its site. Its form is of a sort that in HSE06 is almost never as stable as charge +1, except in Ga-rich films with no In.", "r²SCAN": 1.35, "LAK": 1.47, "HSE06": 1.35}, {"member": "cell 5, site 118, from a search of the whole cell, O 119 (GaZn2)", "note": "Its form leaves a lasting rearrangement of the film. Its form is of a sort that in HSE06 is almost never as stable as charge +1, except in Ga-rich films with no In.", "r²SCAN": 1.35, "LAK": 1.46, "HSE06": 1.35}, {"member": "cell 5, site 133, O 80 (GaZn2)", "note": "Its form leaves a lasting rearrangement of the film. Its form is of a sort that in HSE06 is almost never as stable as charge +1, except in Ga-rich films with no In.", "r²SCAN": 1.86, "LAK": 1.97, "HSE06": 1.88}, {"note": "Its form leaves a lasting rearrangement of the film. Its form is of a sort that in HSE06 is almost never as stable as charge +1, except in Ga-rich films with no In. Its form relaxes to another structure in HSE06."}, {"member": "cell 5, site 164, O 104 (GaZn2)", "note": "Its form leaves a lasting rearrangement of the film. Its form is of a sort that in HSE06 is almost never as stable as charge +1, except in Ga-rich films with no In.", "r²SCAN": 0.41, "LAK": 0.49, "HSE06": 0.38}, {"note": "Its form is shallow in r²SCAN, and may ionise in a larger cell. Its form is of a sort that in HSE06 is almost never as stable as charge +1, except in Ga-rich films with no In.", "r²SCAN": 0.6, "LAK": 0.7}, {"member": "cell 6, site 112, O 115 (GaZn2)", "note": "Its form leaves a lasting rearrangement of the film. Its form is of a sort that in HSE06 is almost never as stable as charge +1, except in Ga-rich films with no In.", "r²SCAN": 1.15, "LAK": 1.26, "HSE06": 1.17}, {"member": "cell 6, site 79, O 95 (Ga2Zn)", "note": "Its form leaves a lasting rearrangement of the film. Its form is of a sort that in HSE06 is almost never as stable as charge +1, except in Ga-rich films with no In.", "r²SCAN": 0.48, "LAK": 0.57, "HSE06": 0.44}, {"member": "cell 6, site 94, O 146 (Ga2)", "note": "Its form leaves a lasting rearrangement of the film. Its form is of a sort that in HSE06 is almost never as stable as charge +1, except in Ga-rich films with no In.", "r²SCAN": 0.49, "LAK": 0.63, "HSE06": 0.48}, {"member": "cell 7, site 112, O 107 (Ga2)", "note": "Its form lies over another that a wider search found at its site. Its form is of a sort that in HSE06 is almost never as stable as charge +1, except in Ga-rich films with no In.", "r²SCAN": 1.63}, {"member": "cell 7, site 136, O 124 (GaZn2)", "note": "Its form leaves a lasting rearrangement of the film. Its form lies over another that a wider search found at its site. Its form is of a sort that in HSE06 is almost never as stable as charge +1, except in Ga-rich films with no In.", "r²SCAN": 0.65, "HSE06": 0.63}, {"member": "cell 7, site 136, from a search of the whole cell, O 124 (GaZn2)", "note": "Its form leaves a lasting rearrangement of the film. Its form is of a sort that in HSE06 is almost never as stable as charge +1, except in Ga-rich films with no In.", "r²SCAN": 0.85, "LAK": 0.94, "HSE06": 0.85}, {"member": "cell 7, site 140, O 142 (GaZn)", "note": "Its form is of a sort that in HSE06 is almost never as stable as charge +1, except in Ga-rich films with no In.", "r²SCAN": 0.7, "LAK": 0.81}, {"member": "cell 7, site 88, O 160 (Ga2)", "note": "Its form leaves a lasting rearrangement of the film. Its form is of a sort that in HSE06 is almost never as stable as charge +1, except in Ga-rich films with no In.", "r²SCAN": 0.36, "LAK": 0.48, "HSE06": 0.35}, {"note": "Its form leaves a lasting rearrangement of the film. Its form is of a sort that in HSE06 is almost never as stable as charge +1, except in Ga-rich films with no In."}, {"member": "cell 8, site 148, O 81 (GaZn2)", "note": "Its form leaves a lasting rearrangement of the film. Its form lies over another that a wider search found at its site. Its form is of a sort that in HSE06 is almost never as stable as charge +1, except in Ga-rich films with no In.", "r²SCAN": 1.27, "LAK": 1.38, "HSE06": 1.28}, {"member": "cell 8, site 160, O 125 (Ga)", "note": "Its form is of a sort that in HSE06 is almost never as stable as charge +1, except in Ga-rich films with no In.", "r²SCAN": 0.22, "HSE06": 0.19}, {"member": "cell 8, site 77, O 125 (GaZn)", "note": "Its form is of a sort that in HSE06 is almost never as stable as charge +1, except in Ga-rich films with no In.", "r²SCAN": 1.33, "LAK": 1.44, "HSE06": 1.34}]}, {"quantity": "the O 1s shift of the most changed O within 4 Å at charge −1, with the hole, in eV", "methods_and_checks": ["Plane-wave PAW DFT in VASP 6.6.1, with the potentials In_d, Ga_d_GW, Zn, O and H, at 450 eV, in a periodic amorphous cell of about 72 metal atoms, made self-consistent at the one k-point (¼, ¼, ¼). Each run begins with a rough one in PBEsol, which in a charged cell gives a BRMIX warning, as it starts from neutral atoms. Every run is a single point at a structure that r²SCAN relaxed in our DFT code, in a cell that a learned potential had quenched. A defect's structure is a minimum from a search about one site. It needn't be the lowest there, nor its charge the stable one. The cell has one defect for about 100 O, and a uniform background cancels any charge. Its O are matched to the perfect film's by the least movement, which also names any vacant site, and a distance from the defect is from the nearest of that site and its H. r²SCAN and LAK are meta-GGAs, and HSE06 is a screened hybrid. A shift is a core electron's binding energy, as XPS sees it, less its element's mean in the perfect cell. An initial-state shift has no hole, and is that of the depth of r²SCAN's 1s level, for the metals too. A shift with the hole comes from the cost in total energy of taking an electron from one atom's O 1s, In 3d, Ga 2p or Zn 2p shell and out of the cell, while the valence electrons relax, without spin, and the atoms and the other core electrons are held. That cost less the 1s level's depth is set against its mean over eight O, or two atoms of that metal, drawn at random from the perfect cell, and the difference is added to the initial-state shift. A defect's cell is aligned with the perfect one on the levels of the half of the atoms that lie furthest from the defect. The atoms described are any hydroxyl's O, the nearest metal to any H on metal and, where electrons are trapped, the nearby metal or pair of metals whose spheres gain most s electrons in r²SCAN. Beside an H, those must also match the metals that hold the electrons in our DFT code. If that leaves no O or no metal, the most changed one is added, which is that within 4 Å whose 1s level the defect moves most, up or down. In, Ga and Zn count as bonded to O within 2.65, 2.35 and 2.5 Å, and to H within 2.45, 2.2 and 2.25, and H to O within 1.3. An initial-state shift can have the wrong sign beside a defect: in our first 450 or so defects, r²SCAN's hole added 0.4 to 1.0 eV at a hydroxyl, and took 0.3 to 1.0 eV from a metal with trapped electrons, 0.2 ± 0.1 from a hydride's metal and 0.1 ± 0.2 from an O beside a vacancy. Beside a charged defect that was alone, with no free carriers, the shifts would be roughly 0.2 eV higher for each positive charge and lower for each negative one, which can be 100% of them, and that isn't added. The few drawn atoms leave the zero of the shifts with a hole unsure by about 0.04 eV, or 8% of a shift of 0.5 eV. In five defects' cells, a cutoff of 600 eV or four k-points moved r²SCAN's shifts by at most 0.01 eV, or 2% of their mean size. Between gases, such shifts were within about 5% of those of PySCF with all electrons, though each metal had only two or three gases. No larger cell was tried, and no second code has repeated a film. Against hydroxyls' measured O 1s shifts in eight crystalline hydroxides and oxyhydroxides, r²SCAN's were 14% (0.16 eV) off on average, mostly too small, which passes our bar of 25%. LAK's and HSE06's were 12% off. In amorphous InGaZnO₄, ZnGa₂O₄ and ZnAl₂O₄, seven separations of O 1s from a metal's line, less the same in that metal's own oxide, were 92% (0.23 eV) off in r²SCAN, which misses that bar, though the sources themselves scatter by 0.1 to 0.3 eV. The shifts of metal–metal bonds in GaSe and InSe had the right sign and were 33% too small, but are too few for a test. No shift at a vacancy or a hydride was checked."], "members": [{"note": "Its form leaves a lasting rearrangement of the film. Its form is of a sort that usually isn't the lowest at this charge.", "r²SCAN": -0.85, "LAK": -0.87, "HSE06": -0.89}, {"member": "cell 1, site 114, O 148 (Ga2Zn)", "note": "Its form is of a sort that usually isn't the lowest at this charge.", "r²SCAN": 0.07, "LAK": 0.07, "HSE06": 0.08}, {"member": "cell 1, site 127, O 86 (Ga3)", "note": "Its form leaves a lasting rearrangement of the film. Its form is of a sort that usually isn't the lowest at this charge.", "r²SCAN": 0.22, "LAK": 0.26, "HSE06": 0.26}, {"member": "cell 1, site 96, O 93 (Ga2Zn)", "note": "Its form leaves a lasting rearrangement of the film. Its form is of a sort that usually isn't the lowest at this charge.", "LAK": -0.39}, {"member": "cell 2, site 126, O 101 (Zn4)", "note": "Its form leaves a lasting rearrangement of the film. Its form is of a sort that usually isn't the lowest at this charge."}, {"note": "Its form leaves a lasting rearrangement of the film. Its form is of a sort that usually isn't the lowest at this charge.", "r²SCAN": 0.07, "LAK": 0.09, "HSE06": 0.08}, {"member": "cell 2, site 156, O 99 (Ga2Zn2)", "note": "Its form is of a sort that usually isn't the lowest at this charge.", "r²SCAN": 0.34, "LAK": 0.33, "HSE06": 0.34}, {"member": "cell 2, site 87, O 94 (GaZn2)", "note": "Its form leaves a lasting rearrangement of the film. Its form is of a sort that usually isn't the lowest at this charge.", "r²SCAN": -0.4, "LAK": -0.41}, {"member": "cell 3, site 101, O 95 (Ga2Zn)", "note": "Its form is of a sort that usually isn't the lowest at this charge.", "r²SCAN": -0.34, "LAK": -0.36, "HSE06": -0.34}, {"member": "cell 3, site 103, O 96 (Ga2Zn)", "note": "Its form is of a sort that usually isn't the lowest at this charge.", "r²SCAN": -0.62, "LAK": -0.6, "HSE06": -0.65}, {"member": "cell 3, site 167, O 74 (Ga2Zn)", "note": "Its form is of a sort that usually isn't the lowest at this charge.", "r²SCAN": -0.62, "LAK": -0.62, "HSE06": -0.66}, {"member": "cell 3, site 93, O 113 (GaZn2)", "note": "Its form is of a sort that usually isn't the lowest at this charge.", "r²SCAN": -0.73, "HSE06": -0.8}, {"member": "cell 4, site 103, O 121 (Ga2Zn2)", "note": "Its form leaves a lasting rearrangement of the film. Its form is of a sort that usually isn't the lowest at this charge.", "r²SCAN": -0.25, "HSE06": -0.27}, {"member": "cell 4, site 104, O 98 (Ga2Zn)", "note": "Its form is of a sort that usually isn't the lowest at this charge.", "r²SCAN": 0.0, "LAK": 0.03, "HSE06": 0.0}, {"member": "cell 4, site 160, O 127 (Ga2Zn2)", "note": "Its form is of a sort that usually isn't the lowest at this charge.", "r²SCAN": -0.15, "LAK": -0.19, "HSE06": -0.15}, {"note": "Its form leaves a lasting rearrangement of the film. Its form is of a sort that usually isn't the lowest at this charge.", "r²SCAN": -0.57, "LAK": -0.62, "HSE06": -0.62}, {"member": "cell 5, site 118, O 74 (Ga2Zn)", "note": "Its form is of a sort that usually isn't the lowest at this charge.", "r²SCAN": -0.2, "LAK": -0.21, "HSE06": -0.2}, {"member": "cell 5, site 133, O 159 (GaZn2)", "note": "Its form leaves a lasting rearrangement of the film. Its form is of a sort that usually isn't the lowest at this charge.", "r²SCAN": -0.88, "LAK": -0.91}, {"note": "Its form leaves a lasting rearrangement of the film. Its form is of a sort that usually isn't the lowest at this charge.", "r²SCAN": 0.73, "LAK": 0.73, "HSE06": 0.76}, {"member": "cell 5, site 164, O 150 (Ga2Zn)", "note": "Its form is of a sort that usually isn't the lowest at this charge.", "r²SCAN": -0.81, "LAK": -0.85}, {"note": "Its form is of a sort that usually isn't the lowest at this charge.", "r²SCAN": -0.38, "LAK": -0.39, "HSE06": -0.4}, {"member": "cell 6, site 112, O 156 (Ga2Zn)", "note": "Its form leaves a lasting rearrangement of the film. Its form is of a sort that usually isn't the lowest at this charge.", "r²SCAN": -0.64, "LAK": -0.64}, {"member": "cell 6, site 79, O 122 (Ga2Zn)", "note": "Its form leaves a lasting rearrangement of the film. Its form is of a sort that usually isn't the lowest at this charge.", "r²SCAN": -0.33, "HSE06": -0.35}, {"member": "cell 6, site 94, O 118 (Ga3)", "note": "Its form is of a sort that usually isn't the lowest at this charge.", "LAK": -0.15, "HSE06": -0.17}, {"member": "cell 7, site 112, O 106 (Ga2Zn)", "note": "Its form is of a sort that usually isn't the lowest at this charge.", "r²SCAN": -0.5}, {"member": "cell 7, site 136, O 76 (Ga3)", "note": "Its form is of a sort that usually isn't the lowest at this charge.", "r²SCAN": -0.26, "LAK": -0.24, "HSE06": -0.27}, {"member": "cell 7, site 140, O 89 (Ga3)", "note": "Its form is of a sort that usually isn't the lowest at this charge.", "r²SCAN": -0.48, "LAK": -0.49, "HSE06": -0.5}, {"member": "cell 7, site 88, O 153 (Ga3)", "note": "Its form is of a sort that usually isn't the lowest at this charge.", "r²SCAN": -0.03, "LAK": -0.01, "HSE06": -0.04}, {"note": "Its form is of a sort that usually isn't the lowest at this charge.", "r²SCAN": 0.12, "LAK": 0.12, "HSE06": 0.13}, {"member": "cell 8, site 148, O 131 (Ga2Zn)", "note": "Its form is of a sort that usually isn't the lowest at this charge.", "r²SCAN": -0.85, "HSE06": -0.89}, {"member": "cell 8, site 160, O 112 (Ga2Zn2)", "note": "Its form leaves a lasting rearrangement of the film. Its form is of a sort that usually isn't the lowest at this charge.", "r²SCAN": -0.08, "LAK": -0.11, "HSE06": -0.11}, {"member": "cell 8, site 77, O 77 (Ga3)", "note": "Its form leaves a lasting rearrangement of the film. Its form is of a sort that usually isn't the lowest at this charge.", "LAK": 0.58, "HSE06": 0.59}]}, {"quantity": "the Zn 2p shift of a metal with a share of the trapped electrons at charge −1 (with two electrons trapped on metals), with the hole, in eV", "methods_and_checks": ["Plane-wave PAW DFT in VASP 6.6.1, with the potentials In_d, Ga_d_GW, Zn, O and H, at 450 eV, in a periodic amorphous cell of about 72 metal atoms, made self-consistent at the one k-point (¼, ¼, ¼). Each run begins with a rough one in PBEsol, which in a charged cell gives a BRMIX warning, as it starts from neutral atoms. Every run is a single point at a structure that r²SCAN relaxed in our DFT code, in a cell that a learned potential had quenched. A defect's structure is a minimum from a search about one site. It needn't be the lowest there, nor its charge the stable one. The cell has one defect for about 100 O, and a uniform background cancels any charge. Its O are matched to the perfect film's by the least movement, which also names any vacant site, and a distance from the defect is from the nearest of that site and its H. r²SCAN and LAK are meta-GGAs, and HSE06 is a screened hybrid. A shift is a core electron's binding energy, as XPS sees it, less its element's mean in the perfect cell. An initial-state shift has no hole, and is that of the depth of r²SCAN's 1s level, for the metals too. A shift with the hole comes from the cost in total energy of taking an electron from one atom's O 1s, In 3d, Ga 2p or Zn 2p shell and out of the cell, while the valence electrons relax, without spin, and the atoms and the other core electrons are held. That cost less the 1s level's depth is set against its mean over eight O, or two atoms of that metal, drawn at random from the perfect cell, and the difference is added to the initial-state shift. A defect's cell is aligned with the perfect one on the levels of the half of the atoms that lie furthest from the defect. The atoms described are any hydroxyl's O, the nearest metal to any H on metal and, where electrons are trapped, the nearby metal or pair of metals whose spheres gain most s electrons in r²SCAN. Beside an H, those must also match the metals that hold the electrons in our DFT code. If that leaves no O or no metal, the most changed one is added, which is that within 4 Å whose 1s level the defect moves most, up or down. In, Ga and Zn count as bonded to O within 2.65, 2.35 and 2.5 Å, and to H within 2.45, 2.2 and 2.25, and H to O within 1.3. An initial-state shift can have the wrong sign beside a defect: in our first 450 or so defects, r²SCAN's hole added 0.4 to 1.0 eV at a hydroxyl, and took 0.3 to 1.0 eV from a metal with trapped electrons, 0.2 ± 0.1 from a hydride's metal and 0.1 ± 0.2 from an O beside a vacancy. Beside a charged defect that was alone, with no free carriers, the shifts would be roughly 0.2 eV higher for each positive charge and lower for each negative one, which can be 100% of them, and that isn't added. The few drawn atoms leave the zero of the shifts with a hole unsure by about 0.04 eV, or 8% of a shift of 0.5 eV. In five defects' cells, a cutoff of 600 eV or four k-points moved r²SCAN's shifts by at most 0.01 eV, or 2% of their mean size. Between gases, such shifts were within about 5% of those of PySCF with all electrons, though each metal had only two or three gases. No larger cell was tried, and no second code has repeated a film. Against hydroxyls' measured O 1s shifts in eight crystalline hydroxides and oxyhydroxides, r²SCAN's were 14% (0.16 eV) off on average, mostly too small, which passes our bar of 25%. LAK's and HSE06's were 12% off. In amorphous InGaZnO₄, ZnGa₂O₄ and ZnAl₂O₄, seven separations of O 1s from a metal's line, less the same in that metal's own oxide, were 92% (0.23 eV) off in r²SCAN, which misses that bar, though the sources themselves scatter by 0.1 to 0.3 eV. The shifts of metal–metal bonds in GaSe and InSe had the right sign and were 33% too small, but are too few for a test. No shift at a vacancy or a hydride was checked."], "members": [{"member": "cell 1, site 101, Zn 48 (3 O)", "note": "Its form leaves a lasting rearrangement of the film. Its form lies over another that a wider search found at its site. Its form is of a sort that in HSE06 is almost never as stable as charge +1, except in Ga-rich films with no In.", "LAK": 0.09, "HSE06": 0.11}, {"member": "cell 1, site 127, Zn 63 (3 O)", "note": "Its form leaves a lasting rearrangement of the film. Its form is of a sort that in HSE06 is almost never as stable as charge +1, except in Ga-rich films with no In.", "r²SCAN": -0.15, "LAK": -0.18, "HSE06": -0.22}, {"member": "cell 2, site 126, Zn 53 (2 O)", "note": "Its form leaves a lasting rearrangement of the film. Its form is of a sort that in HSE06 is almost never as stable as charge +1, except in Ga-rich films with no In.", "r²SCAN": -0.27, "HSE06": -0.36}, {"member": "cell 3, site 101, Zn 50 (3 O)", "note": "Its form leaves a lasting rearrangement of the film. Its form is of a sort that in HSE06 is almost never as stable as charge +1, except in Ga-rich films with no In.", "r²SCAN": -0.21, "LAK": -0.27, "HSE06": -0.26}, {"member": "cell 3, site 103, Zn 68 (3 O)", "note": "Its form is of a sort that in HSE06 is almost never as stable as charge +1, except in Ga-rich films with no In.", "r²SCAN": -0.26, "LAK": -0.33}, {"member": "cell 4, site 103, Zn 52 (3 O)", "note": "Its form leaves a lasting rearrangement of the film. Its form is of a sort that in HSE06 is almost never as stable as charge +1, except in Ga-rich films with no In.", "r²SCAN": -0.34, "LAK": -0.38, "HSE06": -0.4}, {"member": "cell 4, site 160, Zn 58 (3 O)", "note": "Its form is of a sort that in HSE06 is almost never as stable as charge +1, except in Ga-rich films with no In.", "r²SCAN": 0.34}, {"note": "Its form is shallow in r²SCAN, and may ionise in a larger cell. Its form is of a sort that in HSE06 is almost never as stable as charge +1, except in Ga-rich films with no In."}, {"note": "Its form is shallow in r²SCAN, and may ionise in a larger cell. Its form is of a sort that in HSE06 is almost never as stable as charge +1, except in Ga-rich films with no In."}, {"member": "cell 5, site 118, Zn 53 (3 O)", "note": "Its form leaves a lasting rearrangement of the film. Its form lies over another that a wider search found at its site. Its form is of a sort that in HSE06 is almost never as stable as charge +1, except in Ga-rich films with no In.", "r²SCAN": -0.02, "LAK": -0.03, "HSE06": -0.09}, {"member": "cell 5, site 118, from a search of the whole cell, Zn 53 (3 O)", "note": "Its form leaves a lasting rearrangement of the film. Its form is of a sort that in HSE06 is almost never as stable as charge +1, except in Ga-rich films with no In.", "LAK": -0.63, "HSE06": -0.72}, {"member": "cell 5, site 118, from a search of the whole cell, Zn 65 (2 O)", "note": "Its form leaves a lasting rearrangement of the film. Its form is of a sort that in HSE06 is almost never as stable as charge +1, except in Ga-rich films with no In.", "r²SCAN": -0.22, "LAK": -0.23}, {"note": "Its form leaves a lasting rearrangement of the film. Its form is of a sort that in HSE06 is almost never as stable as charge +1, except in Ga-rich films with no In. Its form relaxes to another structure in HSE06.", "r²SCAN": -0.4, "HSE06": -0.47}, {"note": "Its form is shallow in r²SCAN, and may ionise in a larger cell. Its form is of a sort that in HSE06 is almost never as stable as charge +1, except in Ga-rich films with no In.", "r²SCAN": -0.69, "LAK": -0.71, "HSE06": -0.81}, {"note": "Its form is shallow in r²SCAN, and may ionise in a larger cell. Its form is of a sort that in HSE06 is almost never as stable as charge +1, except in Ga-rich films with no In.", "LAK": -0.3, "HSE06": -0.4}, {"member": "cell 6, site 79, Zn 71 (3 O)", "note": "Its form leaves a lasting rearrangement of the film. Its form is of a sort that in HSE06 is almost never as stable as charge +1, except in Ga-rich films with no In.", "r²SCAN": -0.26, "HSE06": -0.34}, {"member": "cell 7, site 140, Zn 59 (3 O)", "note": "Its form is of a sort that in HSE06 is almost never as stable as charge +1, except in Ga-rich films with no In.", "r²SCAN": -0.13, "LAK": -0.17, "HSE06": -0.21}, {"note": "Its form leaves a lasting rearrangement of the film. Its form is of a sort that in HSE06 is almost never as stable as charge +1, except in Ga-rich films with no In.", "LAK": -0.8}, {"member": "cell 8, site 160, Zn 59 (3 O)", "note": "Its form is of a sort that in HSE06 is almost never as stable as charge +1, except in Ga-rich films with no In.", "r²SCAN": 0.15, "HSE06": 0.12}, {"member": "cell 8, site 77, Zn 59 (2 O)", "note": "Its form is of a sort that in HSE06 is almost never as stable as charge +1, except in Ga-rich films with no In.", "r²SCAN": 0.05, "LAK": 0.05, "HSE06": -0.02}, {"member": "cell 8, site 77, Zn 61 (3 O)", "note": "Its form is of a sort that in HSE06 is almost never as stable as charge +1, except in Ga-rich films with no In.", "r²SCAN": -0.39, "LAK": -0.39}]}, {"quantity": "the Zn 2p shift of the most changed metal within 4 Å at charge +1, with the hole, in eV", "methods_and_checks": ["Plane-wave PAW DFT in VASP 6.6.1, with the potentials In_d, Ga_d_GW, Zn, O and H, at 450 eV, in a periodic amorphous cell of about 72 metal atoms, made self-consistent at the one k-point (¼, ¼, ¼). Each run begins with a rough one in PBEsol, which in a charged cell gives a BRMIX warning, as it starts from neutral atoms. Every run is a single point at a structure that r²SCAN relaxed in our DFT code, in a cell that a learned potential had quenched. A defect's structure is a minimum from a search about one site. It needn't be the lowest there, nor its charge the stable one. The cell has one defect for about 100 O, and a uniform background cancels any charge. Its O are matched to the perfect film's by the least movement, which also names any vacant site, and a distance from the defect is from the nearest of that site and its H. r²SCAN and LAK are meta-GGAs, and HSE06 is a screened hybrid. A shift is a core electron's binding energy, as XPS sees it, less its element's mean in the perfect cell. An initial-state shift has no hole, and is that of the depth of r²SCAN's 1s level, for the metals too. A shift with the hole comes from the cost in total energy of taking an electron from one atom's O 1s, In 3d, Ga 2p or Zn 2p shell and out of the cell, while the valence electrons relax, without spin, and the atoms and the other core electrons are held. That cost less the 1s level's depth is set against its mean over eight O, or two atoms of that metal, drawn at random from the perfect cell, and the difference is added to the initial-state shift. A defect's cell is aligned with the perfect one on the levels of the half of the atoms that lie furthest from the defect. The atoms described are any hydroxyl's O, the nearest metal to any H on metal and, where electrons are trapped, the nearby metal or pair of metals whose spheres gain most s electrons in r²SCAN. Beside an H, those must also match the metals that hold the electrons in our DFT code. If that leaves no O or no metal, the most changed one is added, which is that within 4 Å whose 1s level the defect moves most, up or down. In, Ga and Zn count as bonded to O within 2.65, 2.35 and 2.5 Å, and to H within 2.45, 2.2 and 2.25, and H to O within 1.3. An initial-state shift can have the wrong sign beside a defect: in our first 450 or so defects, r²SCAN's hole added 0.4 to 1.0 eV at a hydroxyl, and took 0.3 to 1.0 eV from a metal with trapped electrons, 0.2 ± 0.1 from a hydride's metal and 0.1 ± 0.2 from an O beside a vacancy. Beside a charged defect that was alone, with no free carriers, the shifts would be roughly 0.2 eV higher for each positive charge and lower for each negative one, which can be 100% of them, and that isn't added. The few drawn atoms leave the zero of the shifts with a hole unsure by about 0.04 eV, or 8% of a shift of 0.5 eV. In five defects' cells, a cutoff of 600 eV or four k-points moved r²SCAN's shifts by at most 0.01 eV, or 2% of their mean size. Between gases, such shifts were within about 5% of those of PySCF with all electrons, though each metal had only two or three gases. No larger cell was tried, and no second code has repeated a film. Against hydroxyls' measured O 1s shifts in eight crystalline hydroxides and oxyhydroxides, r²SCAN's were 14% (0.16 eV) off on average, mostly too small, which passes our bar of 25%. LAK's and HSE06's were 12% off. In amorphous InGaZnO₄, ZnGa₂O₄ and ZnAl₂O₄, seven separations of O 1s from a metal's line, less the same in that metal's own oxide, were 92% (0.23 eV) off in r²SCAN, which misses that bar, though the sources themselves scatter by 0.1 to 0.3 eV. The shifts of metal–metal bonds in GaSe and InSe had the right sign and were 33% too small, but are too few for a test. No shift at a vacancy or a hydride was checked."], "members": [{"member": "cell 1, site 101, Zn 67 (4 O)", "LAK": 0.3}, {"member": "cell 1, site 96, Zn 62 (4 O)", "note": "Its form leaves a lasting rearrangement of the film.", "r²SCAN": 0.65, "LAK": 0.62, "HSE06": 0.66}, {"member": "cell 2, site 126, Zn 53 (4 O)"}, {"member": "cell 2, site 87, Zn 48 (4 O)", "note": "Its form leaves a lasting rearrangement of the film.", "r²SCAN": -0.06, "LAK": -0.11, "HSE06": -0.06}, {"member": "cell 3, site 167, Zn 68 (5 O)", "note": "Its form leaves a lasting rearrangement of the film.", "HSE06": -0.3}, {"member": "cell 4, site 103, Zn 53 (4 O)", "r²SCAN": 0.13, "LAK": 0.13, "HSE06": 0.14}, {"member": "cell 4, site 104, Zn 61 (4 O)", "r²SCAN": -0.18, "LAK": -0.2, "HSE06": -0.19}, {"note": "Its form leaves a lasting rearrangement of the film.", "r²SCAN": 0.19, "LAK": 0.19, "HSE06": 0.21}, {"member": "cell 5, site 164, Zn 52 (4 O)", "note": "Its form leaves a lasting rearrangement of the film.", "r²SCAN": 0.28, "LAK": 0.34}, {"r²SCAN": 0.78, "HSE06": 0.83}, {"member": "cell 6, site 79, Zn 49 (4 O)", "r²SCAN": 0.59, "LAK": 0.63, "HSE06": 0.64}, {"member": "cell 7, site 112, Zn 55 (4 O)", "r²SCAN": 0.19, "LAK": 0.19, "HSE06": 0.19}, {"member": "cell 7, site 88, Zn 71 (4 O)", "note": "Its form leaves a lasting rearrangement of the film.", "r²SCAN": 0.08, "LAK": 0.06, "HSE06": 0.08}]}, {"quantity": "the Ga 2p shift of the most changed metal within 4 Å at charge +1, with the hole, in eV", "methods_and_checks": ["Plane-wave PAW DFT in VASP 6.6.1, with the potentials In_d, Ga_d_GW, Zn, O and H, at 450 eV, in a periodic amorphous cell of about 72 metal atoms, made self-consistent at the one k-point (¼, ¼, ¼). Each run begins with a rough one in PBEsol, which in a charged cell gives a BRMIX warning, as it starts from neutral atoms. Every run is a single point at a structure that r²SCAN relaxed in our DFT code, in a cell that a learned potential had quenched. A defect's structure is a minimum from a search about one site. It needn't be the lowest there, nor its charge the stable one. The cell has one defect for about 100 O, and a uniform background cancels any charge. Its O are matched to the perfect film's by the least movement, which also names any vacant site, and a distance from the defect is from the nearest of that site and its H. r²SCAN and LAK are meta-GGAs, and HSE06 is a screened hybrid. A shift is a core electron's binding energy, as XPS sees it, less its element's mean in the perfect cell. An initial-state shift has no hole, and is that of the depth of r²SCAN's 1s level, for the metals too. A shift with the hole comes from the cost in total energy of taking an electron from one atom's O 1s, In 3d, Ga 2p or Zn 2p shell and out of the cell, while the valence electrons relax, without spin, and the atoms and the other core electrons are held. That cost less the 1s level's depth is set against its mean over eight O, or two atoms of that metal, drawn at random from the perfect cell, and the difference is added to the initial-state shift. A defect's cell is aligned with the perfect one on the levels of the half of the atoms that lie furthest from the defect. The atoms described are any hydroxyl's O, the nearest metal to any H on metal and, where electrons are trapped, the nearby metal or pair of metals whose spheres gain most s electrons in r²SCAN. Beside an H, those must also match the metals that hold the electrons in our DFT code. If that leaves no O or no metal, the most changed one is added, which is that within 4 Å whose 1s level the defect moves most, up or down. In, Ga and Zn count as bonded to O within 2.65, 2.35 and 2.5 Å, and to H within 2.45, 2.2 and 2.25, and H to O within 1.3. An initial-state shift can have the wrong sign beside a defect: in our first 450 or so defects, r²SCAN's hole added 0.4 to 1.0 eV at a hydroxyl, and took 0.3 to 1.0 eV from a metal with trapped electrons, 0.2 ± 0.1 from a hydride's metal and 0.1 ± 0.2 from an O beside a vacancy. Beside a charged defect that was alone, with no free carriers, the shifts would be roughly 0.2 eV higher for each positive charge and lower for each negative one, which can be 100% of them, and that isn't added. The few drawn atoms leave the zero of the shifts with a hole unsure by about 0.04 eV, or 8% of a shift of 0.5 eV. In five defects' cells, a cutoff of 600 eV or four k-points moved r²SCAN's shifts by at most 0.01 eV, or 2% of their mean size. Between gases, such shifts were within about 5% of those of PySCF with all electrons, though each metal had only two or three gases. No larger cell was tried, and no second code has repeated a film. Against hydroxyls' measured O 1s shifts in eight crystalline hydroxides and oxyhydroxides, r²SCAN's were 14% (0.16 eV) off on average, mostly too small, which passes our bar of 25%. LAK's and HSE06's were 12% off. In amorphous InGaZnO₄, ZnGa₂O₄ and ZnAl₂O₄, seven separations of O 1s from a metal's line, less the same in that metal's own oxide, were 92% (0.23 eV) off in r²SCAN, which misses that bar, though the sources themselves scatter by 0.1 to 0.3 eV. The shifts of metal–metal bonds in GaSe and InSe had the right sign and were 33% too small, but are too few for a test. No shift at a vacancy or a hydride was checked."], "members": [{"member": "cell 1, site 114, Ga 32 (4 O)", "r²SCAN": 0.72, "HSE06": 0.78}, {"member": "cell 1, site 127, Ga 7 (4 O)", "LAK": 0.66, "HSE06": 0.65}, {"r²SCAN": 0.06, "LAK": 0.07, "HSE06": 0.08}, {"member": "cell 2, site 156, Ga 47 (5 O)", "LAK": 0.72, "HSE06": 0.7}, {"member": "cell 3, site 101, Ga 2 (4 O)", "note": "Its form leaves a lasting rearrangement of the film.", "r²SCAN": 0.22, "LAK": 0.23, "HSE06": 0.22}, {"member": "cell 3, site 103, Ga 11 (4 O)", "r²SCAN": 0.09, "LAK": 0.08, "HSE06": 0.09}, {"member": "cell 3, site 93, Ga 19 (5 O)", "r²SCAN": -0.03, "LAK": 0.0, "HSE06": -0.05}, {"member": "cell 4, site 160, Ga 26 (4 O)", "r²SCAN": -0.12, "LAK": -0.13, "HSE06": -0.14}, {"member": "cell 5, site 118, Ga 3 (6 O)", "note": "Its form leaves a lasting rearrangement of the film.", "LAK": -0.47}, {"member": "cell 5, site 133, Ga 40 (5 O)", "note": "Its form lies over another that a wider search found at its site.", "r²SCAN": 0.17, "LAK": 0.21, "HSE06": 0.19}, {"HSE06": 0.3}, {"member": "cell 6, site 112, Ga 15 (4 O)", "note": "Its form leaves a lasting rearrangement of the film.", "r²SCAN": -0.22, "LAK": -0.24, "HSE06": -0.24}, {"member": "cell 6, site 94, Ga 5 (4 O)", "r²SCAN": 0.73, "LAK": 0.73, "HSE06": 0.77}, {"member": "cell 7, site 136, Ga 12 (4 O)", "r²SCAN": 0.22, "LAK": 0.23, "HSE06": 0.22}, {"member": "cell 7, site 140, Ga 40 (4 O)", "note": "Its form leaves a lasting rearrangement of the film.", "r²SCAN": 0.26, "LAK": 0.28, "HSE06": 0.24}, {"note": "Its form leaves a lasting rearrangement of the film.", "r²SCAN": 0.09, "LAK": 0.12, "HSE06": 0.11}, {"member": "cell 8, site 148, Ga 40 (4 O)", "note": "Its form leaves a lasting rearrangement of the film.", "LAK": 0.3, "HSE06": 0.3}, {"member": "cell 8, site 160, Ga 0 (4 O)", "r²SCAN": 0.07, "LAK": 0.09, "HSE06": 0.06}, {"member": "cell 8, site 77, Ga 15 (4 O)", "note": "Its form leaves a lasting rearrangement of the film.", "r²SCAN": 0.11, "LAK": 0.09, "HSE06": 0.12}]}, {"quantity": "the Zn 2p shift of the nearest metal to an H on metal at charge −1, with the hole, in eV", "methods_and_checks": ["Plane-wave PAW DFT in VASP 6.6.1, with the potentials In_d, Ga_d_GW, Zn, O and H, at 450 eV, in a periodic amorphous cell of about 72 metal atoms, made self-consistent at the one k-point (¼, ¼, ¼). Each run begins with a rough one in PBEsol, which in a charged cell gives a BRMIX warning, as it starts from neutral atoms. Every run is a single point at a structure that r²SCAN relaxed in our DFT code, in a cell that a learned potential had quenched. A defect's structure is a minimum from a search about one site. It needn't be the lowest there, nor its charge the stable one. The cell has one defect for about 100 O, and a uniform background cancels any charge. Its O are matched to the perfect film's by the least movement, which also names any vacant site, and a distance from the defect is from the nearest of that site and its H. r²SCAN and LAK are meta-GGAs, and HSE06 is a screened hybrid. A shift is a core electron's binding energy, as XPS sees it, less its element's mean in the perfect cell. An initial-state shift has no hole, and is that of the depth of r²SCAN's 1s level, for the metals too. A shift with the hole comes from the cost in total energy of taking an electron from one atom's O 1s, In 3d, Ga 2p or Zn 2p shell and out of the cell, while the valence electrons relax, without spin, and the atoms and the other core electrons are held. That cost less the 1s level's depth is set against its mean over eight O, or two atoms of that metal, drawn at random from the perfect cell, and the difference is added to the initial-state shift. A defect's cell is aligned with the perfect one on the levels of the half of the atoms that lie furthest from the defect. The atoms described are any hydroxyl's O, the nearest metal to any H on metal and, where electrons are trapped, the nearby metal or pair of metals whose spheres gain most s electrons in r²SCAN. Beside an H, those must also match the metals that hold the electrons in our DFT code. If that leaves no O or no metal, the most changed one is added, which is that within 4 Å whose 1s level the defect moves most, up or down. In, Ga and Zn count as bonded to O within 2.65, 2.35 and 2.5 Å, and to H within 2.45, 2.2 and 2.25, and H to O within 1.3. An initial-state shift can have the wrong sign beside a defect: in our first 450 or so defects, r²SCAN's hole added 0.4 to 1.0 eV at a hydroxyl, and took 0.3 to 1.0 eV from a metal with trapped electrons, 0.2 ± 0.1 from a hydride's metal and 0.1 ± 0.2 from an O beside a vacancy. Beside a charged defect that was alone, with no free carriers, the shifts would be roughly 0.2 eV higher for each positive charge and lower for each negative one, which can be 100% of them, and that isn't added. The few drawn atoms leave the zero of the shifts with a hole unsure by about 0.04 eV, or 8% of a shift of 0.5 eV. In five defects' cells, a cutoff of 600 eV or four k-points moved r²SCAN's shifts by at most 0.01 eV, or 2% of their mean size. Between gases, such shifts were within about 5% of those of PySCF with all electrons, though each metal had only two or three gases. No larger cell was tried, and no second code has repeated a film. Against hydroxyls' measured O 1s shifts in eight crystalline hydroxides and oxyhydroxides, r²SCAN's were 14% (0.16 eV) off on average, mostly too small, which passes our bar of 25%. LAK's and HSE06's were 12% off. In amorphous InGaZnO₄, ZnGa₂O₄ and ZnAl₂O₄, seven separations of O 1s from a metal's line, less the same in that metal's own oxide, were 92% (0.23 eV) off in r²SCAN, which misses that bar, though the sources themselves scatter by 0.1 to 0.3 eV. The shifts of metal–metal bonds in GaSe and InSe had the right sign and were 33% too small, but are too few for a test. No shift at a vacancy or a hydride was checked."], "members": [{"member": "cell 2, site 126, Zn 48 (3 O and 1 H)", "note": "Its form leaves a lasting rearrangement of the film. Its form is of a sort that usually isn't the lowest at this charge.", "r²SCAN": 0.07, "LAK": 0.03, "HSE06": 0.07}, {"member": "cell 2, site 87, Zn 53 (2 O and 1 H)", "note": "Its form leaves a lasting rearrangement of the film. Its form is of a sort that usually isn't the lowest at this charge.", "r²SCAN": 0.24, "LAK": 0.17, "HSE06": 0.23}, {"member": "cell 3, site 167, Zn 67 (3 O and 1 H)", "note": "Its form is of a sort that usually isn't the lowest at this charge.", "r²SCAN": -0.11, "LAK": -0.15, "HSE06": -0.13}, {"member": "cell 4, site 160, Zn 71 (3 O and 1 H)", "note": "Its form is of a sort that usually isn't the lowest at this charge.", "LAK": 0.74, "HSE06": 0.77}, {"note": "Its form leaves a lasting rearrangement of the film. Its form is of a sort that usually isn't the lowest at this charge.", "r²SCAN": 0.44, "LAK": 0.47, "HSE06": 0.44}, {"note": "Its form is of a sort that usually isn't the lowest at this charge.", "r²SCAN": -0.3, "LAK": -0.33}, {"member": "cell 8, site 148, Zn 54 (3 O and 1 H)", "note": "Its form is of a sort that usually isn't the lowest at this charge.", "r²SCAN": -0.33, "HSE06": -0.38}, {"member": "cell 8, site 77, Zn 59 (3 O and 1 H)", "note": "Its form leaves a lasting rearrangement of the film. Its form is of a sort that usually isn't the lowest at this charge.", "r²SCAN": 0.13, "LAK": 0.11}]}]}